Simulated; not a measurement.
{"series": "Oxygen vacancies in amorphous In–W oxides", "what_changes": "W's share of the cations, with the O that keeps every cation fully oxidised, and the cells' size and rate of cooling where the members' names differ in them. Size alone can do as much as a cation, since In-rich cells of 60 metal atoms quenched 2 to 3% denser than those of 72. Films of In, Ga and Zn alone, but for In₂O₃ in its smaller cells, were quenched by another version of the learned potential", "about": "These values are gathered from the members' own records, and the series may have further members that aren't given here. A pair of members is compared in the methods that have both. The methods disagree on it if two put it in opposite orders, each by more than any stated margin, and it's otherwise too close to tell if one is within that margin. Signs are counted likewise. A percentage is null where the mean size is within the margin. Agreement between methods doesn't show that they're right.", "quantities": [{"quantity": "the share of sites that aren't at charge +2 with the Fermi level at the conduction edge, before any hop, in %", "methods_and_checks": [{"for": ["In₂O₃, in cells of 150 atoms, cooled at 30 K/ps"], "about": "Plane-wave PAW DFT, in periodic amorphous cells of 52 to 72 metal atoms that a learned potential quenched and r²SCAN relaxed. r²SCAN found the structures, and the hybrids are single points there. DD-PBE0 has 1/ε∞ of exact exchange, and HISS is a double range-separated hybrid. \"HSE06, relaxed\" is no single point, but has each structure converged again in HSE06. At each charge DFT relaxed starting structures about the site, and for a full shell that stayed there a learned potential proposed more. The lowest form at the site was taken, which needn't be the lowest in the cell. Where hops were searched, it then settled, step by step, into any lower minimum that it reaches with its electrons kept, either over less than 0.2 eV or, if that minimum is no hop away, by a way no higher than its lowest hop. Values are for the settled form unless they say otherwise. A vacancy lies at that O site of the perfect film which is left over when all O are matched to those by the least movement, so it can move while trapped electrons stay on some of the same metals. An ionised one often settles at another site, and its main level then includes that move. Annealing, which wasn't done, would let an ionised one find lower sites and the glass close up further about it, and so raise its levels. Where no other start held two electrons, some moved metals or an O by 1 to 3 Å to make room for them, and how fast such a form arises is unknown. A formation energy has the Fermi level at the conduction edge, counts O from ½O₂ and H from ½H₂ at rest, and has Kumagai and Oba's correction for a charge's images. A level (q/q′) is the Fermi level at which those charges tie. Levels are counted from the same method's conduction edge in the perfect cell, with its atoms at rest, so a negative one is in the gap and a positive one in the band. A site that traps nothing in r²SCAN counts as a donor in the hybrids too, in which no search was made. A random sample of defects was repeated, across some tens of amorphous oxides of In or Sn with various other cations. From each method's conduction edge, 136 levels lay on average 0.53 eV higher in r²SCAN than in the RPA with G₀W₀'s edge, and 0.38 higher in HSE06 (20 and 14% of G₀W₀'s gap). DD-PBE0's and HISS's differed from the RPA's by 2 and 4% of it (root mean squares), though their gaps are 19 and 23% wider. None of those was a one-electron level, or that of a hydroxyl's own search. Shallow forms may ionise in a larger cell. Nothing that this method gives for defects in this film has been checked against measurements. Against six measured amorphous oxides with Sn or Mg, HSE06's gaps were on average 31% too narrow, and HISS's and DD-PBE0's 12 and 15% off (root mean squares). What follows is of the same method in oxides of In, Ga and Zn alone. We found no measured thermodynamic level or formation energy of this defect in an amorphous film, so those and their trends with composition are unchecked. In crystalline ZnO, each method makes the vacancy deep, with no stable +1 charge, as is observed. Its filled level's depth there was 32% (1.0 eV) less than its absorption peak's energy in HSE06, which misses our bar of 0.8 eV, and 9 to 11% less in DD-PBE0 and HISS. With no bar set, 53 neutral vacancies' filled levels in amorphous InGaZnO₄ were compared with the mean optical depths of states in two sorts of transistor, which were put down to vacancies only by comparison with DFT. On average HSE06's were 17 and 31% too shallow, DD-PBE0's 36 and 13% too deep, and HISS's within 15%. HSE06's gap of amorphous InGaZnO₄ is 21% under measured ones, and DD-PBE0's and HISS's are 8 to 9% over."}, {"for": ["In:W = 14:1, in cells of 156 atoms, cooled at 30 K/ps", "In:W = 5:1, in cells of 165 atoms, cooled at 30 K/ps"], "about": "Plane-wave PAW DFT, in periodic amorphous cells of 52 to 72 metal atoms that a learned potential quenched and r²SCAN relaxed. r²SCAN found the structures, and the hybrids are single points there. DD-PBE0 has 1/ε∞ of exact exchange, and HISS is a double range-separated hybrid. \"HSE06, relaxed\" is no single point, but has each structure converged again in HSE06. At each charge DFT relaxed starting structures about the site, and for a full shell that stayed there a learned potential proposed more. The lowest form at the site was taken, which needn't be the lowest in the cell. Where hops were searched, it then settled, step by step, into any lower minimum that it reaches with its electrons kept, either over less than 0.2 eV or, if that minimum is no hop away, by a way no higher than its lowest hop. Values are for the settled form unless they say otherwise. No search was made for single electrons on one or two W ions, which r²SCAN may not hold. A vacancy lies at that O site of the perfect film which is left over when all O are matched to those by the least movement, so it can move while trapped electrons stay on some of the same metals. An ionised one often settles at another site, and its main level then includes that move. Annealing, which wasn't done, would let an ionised one find lower sites and the glass close up further about it, and so raise its levels. Where no other start held two electrons, some moved metals or an O by 1 to 3 Å to make room for them, and how fast such a form arises is unknown. A formation energy has the Fermi level at the conduction edge, counts O from ½O₂ and H from ½H₂ at rest, and has Kumagai and Oba's correction for a charge's images. A level (q/q′) is the Fermi level at which those charges tie. Levels are counted from the same method's conduction edge in the perfect cell, with its atoms at rest, so a negative one is in the gap and a positive one in the band. A site that traps nothing in r²SCAN counts as a donor in the hybrids too, in which no search was made. A random sample of defects was repeated, across some tens of amorphous oxides of In or Sn with various other cations. From each method's conduction edge, 136 levels lay on average 0.53 eV higher in r²SCAN than in the RPA with G₀W₀'s edge, and 0.38 higher in HSE06 (20 and 14% of G₀W₀'s gap). DD-PBE0's and HISS's differed from the RPA's by 2 and 4% of it (root mean squares), though their gaps are 19 and 23% wider. None of those was a one-electron level, or that of a hydroxyl's own search. Shallow forms may ionise in a larger cell. Nothing that this method gives for defects in this film has been checked against measurements. Against six measured amorphous oxides with Sn or Mg, HSE06's gaps were on average 31% too narrow, and HISS's and DD-PBE0's 12 and 15% off (root mean squares). What follows is of the same method in oxides of In, Ga and Zn alone. We found no measured thermodynamic level or formation energy of this defect in an amorphous film, so those and their trends with composition are unchecked. In crystalline ZnO, each method makes the vacancy deep, with no stable +1 charge, as is observed. Its filled level's depth there was 32% (1.0 eV) less than its absorption peak's energy in HSE06, which misses our bar of 0.8 eV, and 9 to 11% less in DD-PBE0 and HISS. With no bar set, 53 neutral vacancies' filled levels in amorphous InGaZnO₄ were compared with the mean optical depths of states in two sorts of transistor, which were put down to vacancies only by comparison with DFT. On average HSE06's were 17 and 31% too shallow, DD-PBE0's 36 and 13% too deep, and HISS's within 15%. HSE06's gap of amorphous InGaZnO₄ is 21% under measured ones, and DD-PBE0's and HISS's are 8 to 9% over."}], "members": [{"member": "In₂O₃, in cells of 150 atoms, cooled at 30 K/ps", "note": "Of 24 sites.", "r²SCAN": 0.0, "HSE06": 0.0, "DD-PBE0": 0.0, "HISS": 0.0}, {"member": "In:W = 14:1, in cells of 156 atoms, cooled at 30 K/ps", "note": "Of 24 sites.", "r²SCAN": 4.0, "HSE06": 12.0, "DD-PBE0": 25.0, "HISS": 25.0}, {"member": "In:W = 5:1, in cells of 165 atoms, cooled at 30 K/ps", "note": "Of 24 sites.", "r²SCAN": 25.0, "HSE06": 42.0, "DD-PBE0": 62.0, "HISS": 62.0}], "agreement": {"margin": 14.0, "all methods": {"on_each_member's_sign": {"agree": 1, "disagree": 0, "too_close_to_tell": 2}, "on_each_pair's_order": {"agree": 2, "disagree": 0, "too_close_to_tell": 1}}, "HSE06 against r²SCAN": {"on_each_member's_sign": {"agree": 1, "disagree": 0, "too_close_to_tell": 2}, "on_each_pair's_order": {"agree": 2, "disagree": 0, "too_close_to_tell": 1}, "mean_difference": 8.33, "mean_absolute_difference_as_percent_of_the_mean_size": null, "mean_absolute_difference_in_changes_between_members_as_percent_of_their_mean_size": 68.0}, "DD-PBE0 against r²SCAN": {"on_each_member's_sign": {"agree": 1, "disagree": 0, "too_close_to_tell": 2}, "on_each_pair's_order": {"agree": 2, "disagree": 0, "too_close_to_tell": 1}, "mean_difference": 19.3, "mean_absolute_difference_as_percent_of_the_mean_size": null, "mean_absolute_difference_in_changes_between_members_as_percent_of_their_mean_size": 148.0}, "HISS against r²SCAN": {"on_each_member's_sign": {"agree": 1, "disagree": 0, "too_close_to_tell": 2}, "on_each_pair's_order": {"agree": 2, "disagree": 0, "too_close_to_tell": 1}, "mean_difference": 19.3, "mean_absolute_difference_as_percent_of_the_mean_size": null, "mean_absolute_difference_in_changes_between_members_as_percent_of_their_mean_size": 148.0}}}, {"quantity": "the mean over sites of the level (+2/0) from the conduction edge, in eV", "methods_and_checks": [{"for": ["In₂O₃, in cells of 150 atoms, cooled at 30 K/ps"], "about": "Plane-wave PAW DFT, in periodic amorphous cells of 52 to 72 metal atoms that a learned potential quenched and r²SCAN relaxed. r²SCAN found the structures, and the hybrids are single points there. DD-PBE0 has 1/ε∞ of exact exchange, and HISS is a double range-separated hybrid. \"HSE06, relaxed\" is no single point, but has each structure converged again in HSE06. At each charge DFT relaxed starting structures about the site, and for a full shell that stayed there a learned potential proposed more. The lowest form at the site was taken, which needn't be the lowest in the cell. Where hops were searched, it then settled, step by step, into any lower minimum that it reaches with its electrons kept, either over less than 0.2 eV or, if that minimum is no hop away, by a way no higher than its lowest hop. Values are for the settled form unless they say otherwise. A vacancy lies at that O site of the perfect film which is left over when all O are matched to those by the least movement, so it can move while trapped electrons stay on some of the same metals. An ionised one often settles at another site, and its main level then includes that move. Annealing, which wasn't done, would let an ionised one find lower sites and the glass close up further about it, and so raise its levels. Where no other start held two electrons, some moved metals or an O by 1 to 3 Å to make room for them, and how fast such a form arises is unknown. A formation energy has the Fermi level at the conduction edge, counts O from ½O₂ and H from ½H₂ at rest, and has Kumagai and Oba's correction for a charge's images. A level (q/q′) is the Fermi level at which those charges tie. Levels are counted from the same method's conduction edge in the perfect cell, with its atoms at rest, so a negative one is in the gap and a positive one in the band. A site that has no such form, as one that traps nothing, has no value. Two sites of a cell that give the same values, as where they lead to one form, count once. The methods share their sites, so they can agree on a difference that is only the sites' scatter, and the margin is only about one standard error of a difference. A random sample of defects was repeated, across some tens of amorphous oxides of In or Sn with various other cations. From each method's conduction edge, 136 levels lay on average 0.53 eV higher in r²SCAN than in the RPA with G₀W₀'s edge, and 0.38 higher in HSE06 (20 and 14% of G₀W₀'s gap). DD-PBE0's and HISS's differed from the RPA's by 2 and 4% of it (root mean squares), though their gaps are 19 and 23% wider. None of those was a one-electron level, or that of a hydroxyl's own search. Shallow forms may ionise in a larger cell. Nothing that this method gives for defects in this film has been checked against measurements. Against six measured amorphous oxides with Sn or Mg, HSE06's gaps were on average 31% too narrow, and HISS's and DD-PBE0's 12 and 15% off (root mean squares). What follows is of the same method in oxides of In, Ga and Zn alone. We found no measured thermodynamic level or formation energy of this defect in an amorphous film, so those and their trends with composition are unchecked. In crystalline ZnO, each method makes the vacancy deep, with no stable +1 charge, as is observed. Its filled level's depth there was 32% (1.0 eV) less than its absorption peak's energy in HSE06, which misses our bar of 0.8 eV, and 9 to 11% less in DD-PBE0 and HISS. With no bar set, 53 neutral vacancies' filled levels in amorphous InGaZnO₄ were compared with the mean optical depths of states in two sorts of transistor, which were put down to vacancies only by comparison with DFT. On average HSE06's were 17 and 31% too shallow, DD-PBE0's 36 and 13% too deep, and HISS's within 15%. HSE06's gap of amorphous InGaZnO₄ is 21% under measured ones, and DD-PBE0's and HISS's are 8 to 9% over."}, {"for": ["In:W = 14:1, in cells of 156 atoms, cooled at 30 K/ps", "In:W = 5:1, in cells of 165 atoms, cooled at 30 K/ps"], "about": "Plane-wave PAW DFT, in periodic amorphous cells of 52 to 72 metal atoms that a learned potential quenched and r²SCAN relaxed. r²SCAN found the structures, and the hybrids are single points there. DD-PBE0 has 1/ε∞ of exact exchange, and HISS is a double range-separated hybrid. \"HSE06, relaxed\" is no single point, but has each structure converged again in HSE06. At each charge DFT relaxed starting structures about the site, and for a full shell that stayed there a learned potential proposed more. The lowest form at the site was taken, which needn't be the lowest in the cell. Where hops were searched, it then settled, step by step, into any lower minimum that it reaches with its electrons kept, either over less than 0.2 eV or, if that minimum is no hop away, by a way no higher than its lowest hop. Values are for the settled form unless they say otherwise. No search was made for single electrons on one or two W ions, which r²SCAN may not hold. A vacancy lies at that O site of the perfect film which is left over when all O are matched to those by the least movement, so it can move while trapped electrons stay on some of the same metals. An ionised one often settles at another site, and its main level then includes that move. Annealing, which wasn't done, would let an ionised one find lower sites and the glass close up further about it, and so raise its levels. Where no other start held two electrons, some moved metals or an O by 1 to 3 Å to make room for them, and how fast such a form arises is unknown. A formation energy has the Fermi level at the conduction edge, counts O from ½O₂ and H from ½H₂ at rest, and has Kumagai and Oba's correction for a charge's images. A level (q/q′) is the Fermi level at which those charges tie. Levels are counted from the same method's conduction edge in the perfect cell, with its atoms at rest, so a negative one is in the gap and a positive one in the band. A site that has no such form, as one that traps nothing, has no value. Two sites of a cell that give the same values, as where they lead to one form, count once. The methods share their sites, so they can agree on a difference that is only the sites' scatter, and the margin is only about one standard error of a difference. A random sample of defects was repeated, across some tens of amorphous oxides of In or Sn with various other cations. From each method's conduction edge, 136 levels lay on average 0.53 eV higher in r²SCAN than in the RPA with G₀W₀'s edge, and 0.38 higher in HSE06 (20 and 14% of G₀W₀'s gap). DD-PBE0's and HISS's differed from the RPA's by 2 and 4% of it (root mean squares), though their gaps are 19 and 23% wider. None of those was a one-electron level, or that of a hydroxyl's own search. Shallow forms may ionise in a larger cell. Nothing that this method gives for defects in this film has been checked against measurements. Against six measured amorphous oxides with Sn or Mg, HSE06's gaps were on average 31% too narrow, and HISS's and DD-PBE0's 12 and 15% off (root mean squares). What follows is of the same method in oxides of In, Ga and Zn alone. We found no measured thermodynamic level or formation energy of this defect in an amorphous film, so those and their trends with composition are unchecked. In crystalline ZnO, each method makes the vacancy deep, with no stable +1 charge, as is observed. Its filled level's depth there was 32% (1.0 eV) less than its absorption peak's energy in HSE06, which misses our bar of 0.8 eV, and 9 to 11% less in DD-PBE0 and HISS. With no bar set, 53 neutral vacancies' filled levels in amorphous InGaZnO₄ were compared with the mean optical depths of states in two sorts of transistor, which were put down to vacancies only by comparison with DFT. On average HSE06's were 17 and 31% too shallow, DD-PBE0's 36 and 13% too deep, and HISS's within 15%. HSE06's gap of amorphous InGaZnO₄ is 21% under measured ones, and DD-PBE0's and HISS's are 8 to 9% over."}], "members": [{"member": "In₂O₃, in cells of 150 atoms, cooled at 30 K/ps", "note": "Over 15 of 24 sites, with a standard error of about 0.08. It leaves out the 8 at which r²SCAN traps nothing, and so is probably too deep for the film as a whole. At 11 of those 15 sites it rests on a form that is shallow in r²SCAN, with a filled level over the conduction edge or within 0.3 eV of it, and half or more of such forms ionised in a larger cell of an In–Ga–Zn oxide.", "r²SCAN": 1.08, "HSE06": 0.94, "DD-PBE0": 0.69, "HISS": 0.64, "HSE06, relaxed": 0.91}, {"member": "In:W = 14:1, in cells of 156 atoms, cooled at 30 K/ps", "note": "Over 18 of 24 sites, with a standard error of about 0.14. It leaves out the 6 at which r²SCAN traps nothing, which probably lowers it. At 3 of the film's sites the form at charge 0 lies over 1 eV above another trap that its search found, and such sites raise the mean. At 7 of those 18 sites it rests on a form that is shallow in r²SCAN, with a filled level over the conduction edge or within 0.3 eV of it, and half or more of such forms ionised in a larger cell of an In–Ga–Zn oxide.", "r²SCAN": 0.79, "HSE06": 0.62, "DD-PBE0": 0.35, "HISS": 0.32}, {"member": "In:W = 5:1, in cells of 165 atoms, cooled at 30 K/ps", "note": "Over 20 of 24 sites, with a standard error of about 0.11. It leaves out the 1 at which r²SCAN traps nothing, which probably lowers it. At 2 of the film's sites the form at charge 0 lies over 1 eV above another trap that its search found, and such sites raise the mean.", "r²SCAN": 0.22, "HSE06": 0.04, "DD-PBE0": -0.31, "HISS": -0.23, "HSE06, relaxed": 0.0}], "agreement": {"margin": 0.19, "all methods": {"on_each_member's_sign": {"agree": 2, "disagree": 1}, "on_each_pair's_order": {"agree": 3, "disagree": 0}}, "HSE06 against r²SCAN": {"on_each_member's_sign": {"agree": 2, "disagree": 0, "too_close_to_tell": 1}, "on_each_pair's_order": {"agree": 3, "disagree": 0}, "mean_difference": -0.163, "mean_absolute_difference_as_percent_of_the_mean_size": 23.4, "mean_absolute_difference_in_changes_between_members_as_percent_of_their_mean_size": 4.7}, "DD-PBE0 against r²SCAN": {"on_each_member's_sign": {"agree": 2, "disagree": 1}, "on_each_pair's_order": {"agree": 3, "disagree": 0}, "mean_difference": -0.453, "mean_absolute_difference_as_percent_of_the_mean_size": 65.1, "mean_absolute_difference_in_changes_between_members_as_percent_of_their_mean_size": 16.3}, "HISS against r²SCAN": {"on_each_member's_sign": {"agree": 2, "disagree": 1}, "on_each_pair's_order": {"agree": 3, "disagree": 0}, "mean_difference": -0.453, "mean_absolute_difference_as_percent_of_the_mean_size": 65.1, "mean_absolute_difference_in_changes_between_members_as_percent_of_their_mean_size": 3.5}, "HSE06, relaxed against r²SCAN": {"on_each_member's_sign": {"agree": 1, "disagree": 0, "too_close_to_tell": 1}, "on_each_pair's_order": {"agree": 1, "disagree": 0}, "mean_difference": -0.195, "mean_absolute_difference_as_percent_of_the_mean_size": 30.0, "mean_absolute_difference_in_changes_between_members_as_percent_of_their_mean_size": 5.8}}}, {"quantity": "the mean over sites of the level (+2/0) from the conduction edge once each charge has made the most downhill of its lowest few hops, if any, in eV", "methods_and_checks": [{"for": ["In₂O₃, in cells of 150 atoms, cooled at 30 K/ps"], "about": "Plane-wave PAW DFT, in periodic amorphous cells of 52 to 72 metal atoms that a learned potential quenched and r²SCAN relaxed. r²SCAN found the structures, and the hybrids are single points there. DD-PBE0 has 1/ε∞ of exact exchange, and HISS is a double range-separated hybrid. \"HSE06, relaxed\" is no single point, but has each structure converged again in HSE06. At each charge DFT relaxed starting structures about the site, and for a full shell that stayed there a learned potential proposed more. The lowest form at the site was taken, which needn't be the lowest in the cell. Where hops were searched, it then settled, step by step, into any lower minimum that it reaches with its electrons kept, either over less than 0.2 eV or, if that minimum is no hop away, by a way no higher than its lowest hop. Values are for the settled form unless they say otherwise. A vacancy lies at that O site of the perfect film which is left over when all O are matched to those by the least movement, so it can move while trapped electrons stay on some of the same metals. An ionised one often settles at another site, and its main level then includes that move. Annealing, which wasn't done, would let an ionised one find lower sites and the glass close up further about it, and so raise its levels. Where no other start held two electrons, some moved metals or an O by 1 to 3 Å to make room for them, and how fast such a form arises is unknown. A formation energy has the Fermi level at the conduction edge, counts O from ½O₂ and H from ½H₂ at rest, and has Kumagai and Oba's correction for a charge's images. A level (q/q′) is the Fermi level at which those charges tie. Levels are counted from the same method's conduction edge in the perfect cell, with its atoms at rest, so a negative one is in the gap and a positive one in the band. A site that has no such form, as one that traps nothing, has no value. Two sites of a cell that give the same values, as where they lead to one form, count once. The methods share their sites, so they can agree on a difference that is only the sites' scatter, and the margin is only about one standard error of a difference. A random sample of defects was repeated, across some tens of amorphous oxides of In or Sn with various other cations. From each method's conduction edge, 136 levels lay on average 0.53 eV higher in r²SCAN than in the RPA with G₀W₀'s edge, and 0.38 higher in HSE06 (20 and 14% of G₀W₀'s gap). DD-PBE0's and HISS's differed from the RPA's by 2 and 4% of it (root mean squares), though their gaps are 19 and 23% wider. None of those was a one-electron level, or that of a hydroxyl's own search. Shallow forms may ionise in a larger cell. Nothing that this method gives for defects in this film has been checked against measurements. Against six measured amorphous oxides with Sn or Mg, HSE06's gaps were on average 31% too narrow, and HISS's and DD-PBE0's 12 and 15% off (root mean squares). What follows is of the same method in oxides of In, Ga and Zn alone. We found no measured thermodynamic level or formation energy of this defect in an amorphous film, so those and their trends with composition are unchecked. In crystalline ZnO, each method makes the vacancy deep, with no stable +1 charge, as is observed. Its filled level's depth there was 32% (1.0 eV) less than its absorption peak's energy in HSE06, which misses our bar of 0.8 eV, and 9 to 11% less in DD-PBE0 and HISS. With no bar set, 53 neutral vacancies' filled levels in amorphous InGaZnO₄ were compared with the mean optical depths of states in two sorts of transistor, which were put down to vacancies only by comparison with DFT. On average HSE06's were 17 and 31% too shallow, DD-PBE0's 36 and 13% too deep, and HISS's within 15%. HSE06's gap of amorphous InGaZnO₄ is 21% under measured ones, and DD-PBE0's and HISS's are 8 to 9% over."}, {"for": ["In:W = 14:1, in cells of 156 atoms, cooled at 30 K/ps", "In:W = 5:1, in cells of 165 atoms, cooled at 30 K/ps"], "about": "Plane-wave PAW DFT, in periodic amorphous cells of 52 to 72 metal atoms that a learned potential quenched and r²SCAN relaxed. r²SCAN found the structures, and the hybrids are single points there. DD-PBE0 has 1/ε∞ of exact exchange, and HISS is a double range-separated hybrid. \"HSE06, relaxed\" is no single point, but has each structure converged again in HSE06. At each charge DFT relaxed starting structures about the site, and for a full shell that stayed there a learned potential proposed more. The lowest form at the site was taken, which needn't be the lowest in the cell. Where hops were searched, it then settled, step by step, into any lower minimum that it reaches with its electrons kept, either over less than 0.2 eV or, if that minimum is no hop away, by a way no higher than its lowest hop. Values are for the settled form unless they say otherwise. No search was made for single electrons on one or two W ions, which r²SCAN may not hold. A vacancy lies at that O site of the perfect film which is left over when all O are matched to those by the least movement, so it can move while trapped electrons stay on some of the same metals. An ionised one often settles at another site, and its main level then includes that move. Annealing, which wasn't done, would let an ionised one find lower sites and the glass close up further about it, and so raise its levels. Where no other start held two electrons, some moved metals or an O by 1 to 3 Å to make room for them, and how fast such a form arises is unknown. A formation energy has the Fermi level at the conduction edge, counts O from ½O₂ and H from ½H₂ at rest, and has Kumagai and Oba's correction for a charge's images. A level (q/q′) is the Fermi level at which those charges tie. Levels are counted from the same method's conduction edge in the perfect cell, with its atoms at rest, so a negative one is in the gap and a positive one in the band. A site that has no such form, as one that traps nothing, has no value. Two sites of a cell that give the same values, as where they lead to one form, count once. The methods share their sites, so they can agree on a difference that is only the sites' scatter, and the margin is only about one standard error of a difference. A random sample of defects was repeated, across some tens of amorphous oxides of In or Sn with various other cations. From each method's conduction edge, 136 levels lay on average 0.53 eV higher in r²SCAN than in the RPA with G₀W₀'s edge, and 0.38 higher in HSE06 (20 and 14% of G₀W₀'s gap). DD-PBE0's and HISS's differed from the RPA's by 2 and 4% of it (root mean squares), though their gaps are 19 and 23% wider. None of those was a one-electron level, or that of a hydroxyl's own search. Shallow forms may ionise in a larger cell. Nothing that this method gives for defects in this film has been checked against measurements. Against six measured amorphous oxides with Sn or Mg, HSE06's gaps were on average 31% too narrow, and HISS's and DD-PBE0's 12 and 15% off (root mean squares). What follows is of the same method in oxides of In, Ga and Zn alone. We found no measured thermodynamic level or formation energy of this defect in an amorphous film, so those and their trends with composition are unchecked. In crystalline ZnO, each method makes the vacancy deep, with no stable +1 charge, as is observed. Its filled level's depth there was 32% (1.0 eV) less than its absorption peak's energy in HSE06, which misses our bar of 0.8 eV, and 9 to 11% less in DD-PBE0 and HISS. With no bar set, 53 neutral vacancies' filled levels in amorphous InGaZnO₄ were compared with the mean optical depths of states in two sorts of transistor, which were put down to vacancies only by comparison with DFT. On average HSE06's were 17 and 31% too shallow, DD-PBE0's 36 and 13% too deep, and HISS's within 15%. HSE06's gap of amorphous InGaZnO₄ is 21% under measured ones, and DD-PBE0's and HISS's are 8 to 9% over."}], "members": [{"member": "In₂O₃, in cells of 150 atoms, cooled at 30 K/ps", "note": "Over 15 of 24 sites, with a standard error of about 0.05. It leaves out the 8 at which r²SCAN traps nothing, and so is probably too deep for the film as a whole. At 11 of those 15 sites it rests on a form that is shallow in r²SCAN, with a filled level over the conduction edge or within 0.3 eV of it, and half or more of such forms ionised in a larger cell of an In–Ga–Zn oxide.", "r²SCAN": 1.19, "HSE06": 1.07, "DD-PBE0": 0.81, "HISS": 0.79, "HSE06, relaxed": 1.03}, {"member": "In:W = 14:1, in cells of 156 atoms, cooled at 30 K/ps", "note": "Over 18 of 24 sites, with a standard error of about 0.11. It leaves out the 6 at which r²SCAN traps nothing, which probably lowers it. At 3 of the film's sites the form at charge 0 lies over 1 eV above another trap that its search found, and such sites raise the mean. At 7 of those 18 sites it rests on a form that is shallow in r²SCAN, with a filled level over the conduction edge or within 0.3 eV of it, and half or more of such forms ionised in a larger cell of an In–Ga–Zn oxide.", "r²SCAN": 0.92, "HSE06": 0.76, "DD-PBE0": 0.49, "HISS": 0.47}, {"member": "In:W = 5:1, in cells of 165 atoms, cooled at 30 K/ps", "note": "Over 20 of 24 sites, with a standard error of about 0.10. It leaves out the 1 at which r²SCAN traps nothing, which probably lowers it. At 2 of the film's sites the form at charge 0 lies over 1 eV above another trap that its search found, and such sites raise the mean.", "r²SCAN": 0.36, "HSE06": 0.2, "DD-PBE0": -0.15, "HISS": -0.05, "HSE06, relaxed": 0.16}], "agreement": {"margin": 0.16, "all methods": {"on_each_member's_sign": {"agree": 2, "disagree": 0, "too_close_to_tell": 1}, "on_each_pair's_order": {"agree": 3, "disagree": 0}}, "HSE06 against r²SCAN": {"on_each_member's_sign": {"agree": 3, "disagree": 0}, "on_each_pair's_order": {"agree": 3, "disagree": 0}, "mean_difference": -0.147, "mean_absolute_difference_as_percent_of_the_mean_size": 17.8, "mean_absolute_difference_in_changes_between_members_as_percent_of_their_mean_size": 4.8}, "DD-PBE0 against r²SCAN": {"on_each_member's_sign": {"agree": 2, "disagree": 0, "too_close_to_tell": 1}, "on_each_pair's_order": {"agree": 3, "disagree": 0}, "mean_difference": -0.44, "mean_absolute_difference_as_percent_of_the_mean_size": 53.4, "mean_absolute_difference_in_changes_between_members_as_percent_of_their_mean_size": 15.7}, "HISS against r²SCAN": {"on_each_member's_sign": {"agree": 2, "disagree": 0, "too_close_to_tell": 1}, "on_each_pair's_order": {"agree": 3, "disagree": 0}, "mean_difference": -0.42, "mean_absolute_difference_as_percent_of_the_mean_size": 51.0, "mean_absolute_difference_in_changes_between_members_as_percent_of_their_mean_size": 6.0}, "HSE06, relaxed against r²SCAN": {"on_each_member's_sign": {"agree": 1, "disagree": 0, "too_close_to_tell": 1}, "on_each_pair's_order": {"agree": 1, "disagree": 0}, "mean_difference": -0.18, "mean_absolute_difference_as_percent_of_the_mean_size": 23.2, "mean_absolute_difference_in_changes_between_members_as_percent_of_their_mean_size": 4.8}}}, {"quantity": "the mean over sites of the level (+2/0) from the conduction edge with both charges at the chosen site, before any settling elsewhere, in eV", "methods_and_checks": [{"for": ["In₂O₃, in cells of 150 atoms, cooled at 30 K/ps"], "about": "Plane-wave PAW DFT, in periodic amorphous cells of 52 to 72 metal atoms that a learned potential quenched and r²SCAN relaxed. r²SCAN found the structures, and the hybrids are single points there. DD-PBE0 has 1/ε∞ of exact exchange, and HISS is a double range-separated hybrid. \"HSE06, relaxed\" is no single point, but has each structure converged again in HSE06. At each charge DFT relaxed starting structures about the site, and for a full shell that stayed there a learned potential proposed more. The lowest form at the site was taken, which needn't be the lowest in the cell. Where hops were searched, it then settled, step by step, into any lower minimum that it reaches with its electrons kept, either over less than 0.2 eV or, if that minimum is no hop away, by a way no higher than its lowest hop. Values are for the settled form unless they say otherwise. A vacancy lies at that O site of the perfect film which is left over when all O are matched to those by the least movement, so it can move while trapped electrons stay on some of the same metals. An ionised one often settles at another site, and its main level then includes that move. Annealing, which wasn't done, would let an ionised one find lower sites and the glass close up further about it, and so raise its levels. Where no other start held two electrons, some moved metals or an O by 1 to 3 Å to make room for them, and how fast such a form arises is unknown. A formation energy has the Fermi level at the conduction edge, counts O from ½O₂ and H from ½H₂ at rest, and has Kumagai and Oba's correction for a charge's images. A level (q/q′) is the Fermi level at which those charges tie. Levels are counted from the same method's conduction edge in the perfect cell, with its atoms at rest, so a negative one is in the gap and a positive one in the band. A site that has no such form, as one that traps nothing, has no value. Two sites of a cell that give the same values, as where they lead to one form, count once. The methods share their sites, so they can agree on a difference that is only the sites' scatter, and the margin is only about one standard error of a difference. A random sample of defects was repeated, across some tens of amorphous oxides of In or Sn with various other cations. From each method's conduction edge, 136 levels lay on average 0.53 eV higher in r²SCAN than in the RPA with G₀W₀'s edge, and 0.38 higher in HSE06 (20 and 14% of G₀W₀'s gap). DD-PBE0's and HISS's differed from the RPA's by 2 and 4% of it (root mean squares), though their gaps are 19 and 23% wider. None of those was a one-electron level, or that of a hydroxyl's own search. Shallow forms may ionise in a larger cell. Nothing that this method gives for defects in this film has been checked against measurements. Against six measured amorphous oxides with Sn or Mg, HSE06's gaps were on average 31% too narrow, and HISS's and DD-PBE0's 12 and 15% off (root mean squares). What follows is of the same method in oxides of In, Ga and Zn alone. We found no measured thermodynamic level or formation energy of this defect in an amorphous film, so those and their trends with composition are unchecked. In crystalline ZnO, each method makes the vacancy deep, with no stable +1 charge, as is observed. Its filled level's depth there was 32% (1.0 eV) less than its absorption peak's energy in HSE06, which misses our bar of 0.8 eV, and 9 to 11% less in DD-PBE0 and HISS. With no bar set, 53 neutral vacancies' filled levels in amorphous InGaZnO₄ were compared with the mean optical depths of states in two sorts of transistor, which were put down to vacancies only by comparison with DFT. On average HSE06's were 17 and 31% too shallow, DD-PBE0's 36 and 13% too deep, and HISS's within 15%. HSE06's gap of amorphous InGaZnO₄ is 21% under measured ones, and DD-PBE0's and HISS's are 8 to 9% over."}, {"for": ["In:W = 14:1, in cells of 156 atoms, cooled at 30 K/ps", "In:W = 5:1, in cells of 165 atoms, cooled at 30 K/ps"], "about": "Plane-wave PAW DFT, in periodic amorphous cells of 52 to 72 metal atoms that a learned potential quenched and r²SCAN relaxed. r²SCAN found the structures, and the hybrids are single points there. DD-PBE0 has 1/ε∞ of exact exchange, and HISS is a double range-separated hybrid. \"HSE06, relaxed\" is no single point, but has each structure converged again in HSE06. At each charge DFT relaxed starting structures about the site, and for a full shell that stayed there a learned potential proposed more. The lowest form at the site was taken, which needn't be the lowest in the cell. Where hops were searched, it then settled, step by step, into any lower minimum that it reaches with its electrons kept, either over less than 0.2 eV or, if that minimum is no hop away, by a way no higher than its lowest hop. Values are for the settled form unless they say otherwise. No search was made for single electrons on one or two W ions, which r²SCAN may not hold. A vacancy lies at that O site of the perfect film which is left over when all O are matched to those by the least movement, so it can move while trapped electrons stay on some of the same metals. An ionised one often settles at another site, and its main level then includes that move. Annealing, which wasn't done, would let an ionised one find lower sites and the glass close up further about it, and so raise its levels. Where no other start held two electrons, some moved metals or an O by 1 to 3 Å to make room for them, and how fast such a form arises is unknown. A formation energy has the Fermi level at the conduction edge, counts O from ½O₂ and H from ½H₂ at rest, and has Kumagai and Oba's correction for a charge's images. A level (q/q′) is the Fermi level at which those charges tie. Levels are counted from the same method's conduction edge in the perfect cell, with its atoms at rest, so a negative one is in the gap and a positive one in the band. A site that has no such form, as one that traps nothing, has no value. Two sites of a cell that give the same values, as where they lead to one form, count once. The methods share their sites, so they can agree on a difference that is only the sites' scatter, and the margin is only about one standard error of a difference. A random sample of defects was repeated, across some tens of amorphous oxides of In or Sn with various other cations. From each method's conduction edge, 136 levels lay on average 0.53 eV higher in r²SCAN than in the RPA with G₀W₀'s edge, and 0.38 higher in HSE06 (20 and 14% of G₀W₀'s gap). DD-PBE0's and HISS's differed from the RPA's by 2 and 4% of it (root mean squares), though their gaps are 19 and 23% wider. None of those was a one-electron level, or that of a hydroxyl's own search. Shallow forms may ionise in a larger cell. Nothing that this method gives for defects in this film has been checked against measurements. Against six measured amorphous oxides with Sn or Mg, HSE06's gaps were on average 31% too narrow, and HISS's and DD-PBE0's 12 and 15% off (root mean squares). What follows is of the same method in oxides of In, Ga and Zn alone. We found no measured thermodynamic level or formation energy of this defect in an amorphous film, so those and their trends with composition are unchecked. In crystalline ZnO, each method makes the vacancy deep, with no stable +1 charge, as is observed. Its filled level's depth there was 32% (1.0 eV) less than its absorption peak's energy in HSE06, which misses our bar of 0.8 eV, and 9 to 11% less in DD-PBE0 and HISS. With no bar set, 53 neutral vacancies' filled levels in amorphous InGaZnO₄ were compared with the mean optical depths of states in two sorts of transistor, which were put down to vacancies only by comparison with DFT. On average HSE06's were 17 and 31% too shallow, DD-PBE0's 36 and 13% too deep, and HISS's within 15%. HSE06's gap of amorphous InGaZnO₄ is 21% under measured ones, and DD-PBE0's and HISS's are 8 to 9% over."}], "members": [{"member": "In₂O₃, in cells of 150 atoms, cooled at 30 K/ps", "note": "Over 11 of 24 sites, with a standard error of about 0.07. It leaves out the 8 at which r²SCAN traps nothing, and so is probably too deep for the film as a whole. At 9 of those 11 sites it rests on a form that is shallow in r²SCAN, with a filled level over the conduction edge or within 0.3 eV of it, and half or more of such forms ionised in a larger cell of an In–Ga–Zn oxide.", "r²SCAN": 0.83, "HSE06": 0.7, "DD-PBE0": 0.44, "HISS": 0.4, "HSE06, relaxed": 0.66}, {"member": "In:W = 14:1, in cells of 156 atoms, cooled at 30 K/ps", "note": "Over 14 of 24 sites, with a standard error of about 0.08. It leaves out the 6 at which r²SCAN traps nothing, which probably lowers it. At 3 of the film's sites the form at charge 0 lies over 1 eV above another trap that its search found, and such sites raise the mean. At 4 of those 14 sites it rests on a form that is shallow in r²SCAN, with a filled level over the conduction edge or within 0.3 eV of it, and half or more of such forms ionised in a larger cell of an In–Ga–Zn oxide.", "r²SCAN": 0.39, "HSE06": 0.23, "DD-PBE0": -0.04, "HISS": -0.08}, {"member": "In:W = 5:1, in cells of 165 atoms, cooled at 30 K/ps", "note": "Over 15 of 24 sites, with a standard error of about 0.12. It leaves out the 1 at which r²SCAN traps nothing, which probably lowers it. At 2 of the film's sites the form at charge 0 lies over 1 eV above another trap that its search found, and such sites raise the mean.", "r²SCAN": -0.06, "HSE06": -0.26, "DD-PBE0": -0.61, "HISS": -0.56, "HSE06, relaxed": -0.29}], "agreement": {"margin": 0.17, "all methods": {"on_each_member's_sign": {"agree": 1, "disagree": 0, "too_close_to_tell": 2}, "on_each_pair's_order": {"agree": 3, "disagree": 0}}, "HSE06 against r²SCAN": {"on_each_member's_sign": {"agree": 2, "disagree": 0, "too_close_to_tell": 1}, "on_each_pair's_order": {"agree": 3, "disagree": 0}, "mean_difference": -0.163, "mean_absolute_difference_as_percent_of_the_mean_size": 38.3, "mean_absolute_difference_in_changes_between_members_as_percent_of_their_mean_size": 7.9}, "DD-PBE0 against r²SCAN": {"on_each_member's_sign": {"agree": 1, "disagree": 0, "too_close_to_tell": 2}, "on_each_pair's_order": {"agree": 3, "disagree": 0}, "mean_difference": -0.457, "mean_absolute_difference_as_percent_of_the_mean_size": 107.0, "mean_absolute_difference_in_changes_between_members_as_percent_of_their_mean_size": 18.0}, "HISS against r²SCAN": {"on_each_member's_sign": {"agree": 1, "disagree": 0, "too_close_to_tell": 2}, "on_each_pair's_order": {"agree": 3, "disagree": 0}, "mean_difference": -0.467, "mean_absolute_difference_as_percent_of_the_mean_size": 109.4, "mean_absolute_difference_in_changes_between_members_as_percent_of_their_mean_size": 7.9}, "HSE06, relaxed against r²SCAN": {"on_each_member's_sign": {"agree": 1, "disagree": 0, "too_close_to_tell": 1}, "on_each_pair's_order": {"agree": 1, "disagree": 0}, "mean_difference": -0.2, "mean_absolute_difference_as_percent_of_the_mean_size": 44.9, "mean_absolute_difference_in_changes_between_members_as_percent_of_their_mean_size": 6.7}}}, {"quantity": "the mean over sites of the formation energy at charge +2, in eV", "methods_and_checks": [{"for": ["In₂O₃, in cells of 150 atoms, cooled at 30 K/ps"], "about": "Plane-wave PAW DFT, in periodic amorphous cells of 52 to 72 metal atoms that a learned potential quenched and r²SCAN relaxed. r²SCAN found the structures, and the hybrids are single points there. DD-PBE0 has 1/ε∞ of exact exchange, and HISS is a double range-separated hybrid. \"HSE06, relaxed\" is no single point, but has each structure converged again in HSE06. At each charge DFT relaxed starting structures about the site, and for a full shell that stayed there a learned potential proposed more. The lowest form at the site was taken, which needn't be the lowest in the cell. Where hops were searched, it then settled, step by step, into any lower minimum that it reaches with its electrons kept, either over less than 0.2 eV or, if that minimum is no hop away, by a way no higher than its lowest hop. Values are for the settled form unless they say otherwise. A vacancy lies at that O site of the perfect film which is left over when all O are matched to those by the least movement, so it can move while trapped electrons stay on some of the same metals. An ionised one often settles at another site, and its main level then includes that move. Annealing, which wasn't done, would let an ionised one find lower sites and the glass close up further about it, and so raise its levels. Where no other start held two electrons, some moved metals or an O by 1 to 3 Å to make room for them, and how fast such a form arises is unknown. A formation energy has the Fermi level at the conduction edge, counts O from ½O₂ and H from ½H₂ at rest, and has Kumagai and Oba's correction for a charge's images. A level (q/q′) is the Fermi level at which those charges tie. Levels are counted from the same method's conduction edge in the perfect cell, with its atoms at rest, so a negative one is in the gap and a positive one in the band. A site that has no such form, as one that traps nothing, has no value. Two sites of a cell that give the same values, as where they lead to one form, count once. The methods share their sites, so they can agree on a difference that is only the sites' scatter, and the margin is only about one standard error of a difference. A random sample of defects was repeated, across some tens of amorphous oxides of In or Sn with various other cations. From each method's conduction edge, 136 levels lay on average 0.53 eV higher in r²SCAN than in the RPA with G₀W₀'s edge, and 0.38 higher in HSE06 (20 and 14% of G₀W₀'s gap). DD-PBE0's and HISS's differed from the RPA's by 2 and 4% of it (root mean squares), though their gaps are 19 and 23% wider. None of those was a one-electron level, or that of a hydroxyl's own search. Shallow forms may ionise in a larger cell. Nothing that this method gives for defects in this film has been checked against measurements. Against six measured amorphous oxides with Sn or Mg, HSE06's gaps were on average 31% too narrow, and HISS's and DD-PBE0's 12 and 15% off (root mean squares). What follows is of the same method in oxides of In, Ga and Zn alone. We found no measured thermodynamic level or formation energy of this defect in an amorphous film, so those and their trends with composition are unchecked. In crystalline ZnO, each method makes the vacancy deep, with no stable +1 charge, as is observed. Its filled level's depth there was 32% (1.0 eV) less than its absorption peak's energy in HSE06, which misses our bar of 0.8 eV, and 9 to 11% less in DD-PBE0 and HISS. With no bar set, 53 neutral vacancies' filled levels in amorphous InGaZnO₄ were compared with the mean optical depths of states in two sorts of transistor, which were put down to vacancies only by comparison with DFT. On average HSE06's were 17 and 31% too shallow, DD-PBE0's 36 and 13% too deep, and HISS's within 15%. HSE06's gap of amorphous InGaZnO₄ is 21% under measured ones, and DD-PBE0's and HISS's are 8 to 9% over."}, {"for": ["In:W = 14:1, in cells of 156 atoms, cooled at 30 K/ps", "In:W = 5:1, in cells of 165 atoms, cooled at 30 K/ps"], "about": "Plane-wave PAW DFT, in periodic amorphous cells of 52 to 72 metal atoms that a learned potential quenched and r²SCAN relaxed. r²SCAN found the structures, and the hybrids are single points there. DD-PBE0 has 1/ε∞ of exact exchange, and HISS is a double range-separated hybrid. \"HSE06, relaxed\" is no single point, but has each structure converged again in HSE06. At each charge DFT relaxed starting structures about the site, and for a full shell that stayed there a learned potential proposed more. The lowest form at the site was taken, which needn't be the lowest in the cell. Where hops were searched, it then settled, step by step, into any lower minimum that it reaches with its electrons kept, either over less than 0.2 eV or, if that minimum is no hop away, by a way no higher than its lowest hop. Values are for the settled form unless they say otherwise. No search was made for single electrons on one or two W ions, which r²SCAN may not hold. A vacancy lies at that O site of the perfect film which is left over when all O are matched to those by the least movement, so it can move while trapped electrons stay on some of the same metals. An ionised one often settles at another site, and its main level then includes that move. Annealing, which wasn't done, would let an ionised one find lower sites and the glass close up further about it, and so raise its levels. Where no other start held two electrons, some moved metals or an O by 1 to 3 Å to make room for them, and how fast such a form arises is unknown. A formation energy has the Fermi level at the conduction edge, counts O from ½O₂ and H from ½H₂ at rest, and has Kumagai and Oba's correction for a charge's images. A level (q/q′) is the Fermi level at which those charges tie. Levels are counted from the same method's conduction edge in the perfect cell, with its atoms at rest, so a negative one is in the gap and a positive one in the band. A site that has no such form, as one that traps nothing, has no value. Two sites of a cell that give the same values, as where they lead to one form, count once. The methods share their sites, so they can agree on a difference that is only the sites' scatter, and the margin is only about one standard error of a difference. A random sample of defects was repeated, across some tens of amorphous oxides of In or Sn with various other cations. From each method's conduction edge, 136 levels lay on average 0.53 eV higher in r²SCAN than in the RPA with G₀W₀'s edge, and 0.38 higher in HSE06 (20 and 14% of G₀W₀'s gap). DD-PBE0's and HISS's differed from the RPA's by 2 and 4% of it (root mean squares), though their gaps are 19 and 23% wider. None of those was a one-electron level, or that of a hydroxyl's own search. Shallow forms may ionise in a larger cell. Nothing that this method gives for defects in this film has been checked against measurements. Against six measured amorphous oxides with Sn or Mg, HSE06's gaps were on average 31% too narrow, and HISS's and DD-PBE0's 12 and 15% off (root mean squares). What follows is of the same method in oxides of In, Ga and Zn alone. We found no measured thermodynamic level or formation energy of this defect in an amorphous film, so those and their trends with composition are unchecked. In crystalline ZnO, each method makes the vacancy deep, with no stable +1 charge, as is observed. Its filled level's depth there was 32% (1.0 eV) less than its absorption peak's energy in HSE06, which misses our bar of 0.8 eV, and 9 to 11% less in DD-PBE0 and HISS. With no bar set, 53 neutral vacancies' filled levels in amorphous InGaZnO₄ were compared with the mean optical depths of states in two sorts of transistor, which were put down to vacancies only by comparison with DFT. On average HSE06's were 17 and 31% too shallow, DD-PBE0's 36 and 13% too deep, and HISS's within 15%. HSE06's gap of amorphous InGaZnO₄ is 21% under measured ones, and DD-PBE0's and HISS's are 8 to 9% over."}], "members": [{"member": "In₂O₃, in cells of 150 atoms, cooled at 30 K/ps", "note": "Over 21 of 24 sites, with a standard error of about 0.10.", "r²SCAN": 1.26, "HSE06": 1.28, "DD-PBE0": 1.8, "HISS": 2.36, "HSE06, relaxed": 1.33}, {"member": "In:W = 14:1, in cells of 156 atoms, cooled at 30 K/ps", "note": "Over 21 of 24 sites, with a standard error of about 0.11.", "r²SCAN": 2.0, "HSE06": 2.04, "DD-PBE0": 2.6, "HISS": 3.1, "HSE06, relaxed": 2.11}, {"member": "In:W = 5:1, in cells of 165 atoms, cooled at 30 K/ps", "note": "Over 21 of 24 sites, with a standard error of about 0.13.", "r²SCAN": 3.21, "HSE06": 3.34, "DD-PBE0": 4.06, "HISS": 4.32, "HSE06, relaxed": 3.4}], "agreement": {"margin": 0.19, "all methods": {"on_each_member's_sign": {"agree": 3, "disagree": 0}, "on_each_pair's_order": {"agree": 3, "disagree": 0}}, "HSE06 against r²SCAN": {"on_each_member's_sign": {"agree": 3, "disagree": 0}, "on_each_pair's_order": {"agree": 3, "disagree": 0}, "mean_difference": 0.0633, "mean_absolute_difference_as_percent_of_the_mean_size": 2.9, "mean_absolute_difference_in_changes_between_members_as_percent_of_their_mean_size": 5.6}, "DD-PBE0 against r²SCAN": {"on_each_member's_sign": {"agree": 3, "disagree": 0}, "on_each_pair's_order": {"agree": 3, "disagree": 0}, "mean_difference": 0.663, "mean_absolute_difference_as_percent_of_the_mean_size": 30.8, "mean_absolute_difference_in_changes_between_members_as_percent_of_their_mean_size": 15.9}, "HISS against r²SCAN": {"on_each_member's_sign": {"agree": 3, "disagree": 0}, "on_each_pair's_order": {"agree": 3, "disagree": 0}, "mean_difference": 1.1, "mean_absolute_difference_as_percent_of_the_mean_size": 51.2, "mean_absolute_difference_in_changes_between_members_as_percent_of_their_mean_size": 0.5}, "HSE06, relaxed against r²SCAN": {"on_each_member's_sign": {"agree": 3, "disagree": 0}, "on_each_pair's_order": {"agree": 3, "disagree": 0}, "mean_difference": 0.123, "mean_absolute_difference_as_percent_of_the_mean_size": 5.7, "mean_absolute_difference_in_changes_between_members_as_percent_of_their_mean_size": 6.2}}}, {"quantity": "the mean over sites of the formation energy at charge 0, in eV", "methods_and_checks": [{"for": ["In₂O₃, in cells of 150 atoms, cooled at 30 K/ps"], "about": "Plane-wave PAW DFT, in periodic amorphous cells of 52 to 72 metal atoms that a learned potential quenched and r²SCAN relaxed. r²SCAN found the structures, and the hybrids are single points there. DD-PBE0 has 1/ε∞ of exact exchange, and HISS is a double range-separated hybrid. \"HSE06, relaxed\" is no single point, but has each structure converged again in HSE06. At each charge DFT relaxed starting structures about the site, and for a full shell that stayed there a learned potential proposed more. The lowest form at the site was taken, which needn't be the lowest in the cell. Where hops were searched, it then settled, step by step, into any lower minimum that it reaches with its electrons kept, either over less than 0.2 eV or, if that minimum is no hop away, by a way no higher than its lowest hop. Values are for the settled form unless they say otherwise. A vacancy lies at that O site of the perfect film which is left over when all O are matched to those by the least movement, so it can move while trapped electrons stay on some of the same metals. An ionised one often settles at another site, and its main level then includes that move. Annealing, which wasn't done, would let an ionised one find lower sites and the glass close up further about it, and so raise its levels. Where no other start held two electrons, some moved metals or an O by 1 to 3 Å to make room for them, and how fast such a form arises is unknown. A formation energy has the Fermi level at the conduction edge, counts O from ½O₂ and H from ½H₂ at rest, and has Kumagai and Oba's correction for a charge's images. A level (q/q′) is the Fermi level at which those charges tie. Levels are counted from the same method's conduction edge in the perfect cell, with its atoms at rest, so a negative one is in the gap and a positive one in the band. A site that has no such form, as one that traps nothing, has no value. Two sites of a cell that give the same values, as where they lead to one form, count once. The methods share their sites, so they can agree on a difference that is only the sites' scatter, and the margin is only about one standard error of a difference. A random sample of defects was repeated, across some tens of amorphous oxides of In or Sn with various other cations. From each method's conduction edge, 136 levels lay on average 0.53 eV higher in r²SCAN than in the RPA with G₀W₀'s edge, and 0.38 higher in HSE06 (20 and 14% of G₀W₀'s gap). DD-PBE0's and HISS's differed from the RPA's by 2 and 4% of it (root mean squares), though their gaps are 19 and 23% wider. None of those was a one-electron level, or that of a hydroxyl's own search. Shallow forms may ionise in a larger cell. Nothing that this method gives for defects in this film has been checked against measurements. Against six measured amorphous oxides with Sn or Mg, HSE06's gaps were on average 31% too narrow, and HISS's and DD-PBE0's 12 and 15% off (root mean squares). What follows is of the same method in oxides of In, Ga and Zn alone. We found no measured thermodynamic level or formation energy of this defect in an amorphous film, so those and their trends with composition are unchecked. In crystalline ZnO, each method makes the vacancy deep, with no stable +1 charge, as is observed. Its filled level's depth there was 32% (1.0 eV) less than its absorption peak's energy in HSE06, which misses our bar of 0.8 eV, and 9 to 11% less in DD-PBE0 and HISS. With no bar set, 53 neutral vacancies' filled levels in amorphous InGaZnO₄ were compared with the mean optical depths of states in two sorts of transistor, which were put down to vacancies only by comparison with DFT. On average HSE06's were 17 and 31% too shallow, DD-PBE0's 36 and 13% too deep, and HISS's within 15%. HSE06's gap of amorphous InGaZnO₄ is 21% under measured ones, and DD-PBE0's and HISS's are 8 to 9% over."}, {"for": ["In:W = 14:1, in cells of 156 atoms, cooled at 30 K/ps", "In:W = 5:1, in cells of 165 atoms, cooled at 30 K/ps"], "about": "Plane-wave PAW DFT, in periodic amorphous cells of 52 to 72 metal atoms that a learned potential quenched and r²SCAN relaxed. r²SCAN found the structures, and the hybrids are single points there. DD-PBE0 has 1/ε∞ of exact exchange, and HISS is a double range-separated hybrid. \"HSE06, relaxed\" is no single point, but has each structure converged again in HSE06. At each charge DFT relaxed starting structures about the site, and for a full shell that stayed there a learned potential proposed more. The lowest form at the site was taken, which needn't be the lowest in the cell. Where hops were searched, it then settled, step by step, into any lower minimum that it reaches with its electrons kept, either over less than 0.2 eV or, if that minimum is no hop away, by a way no higher than its lowest hop. Values are for the settled form unless they say otherwise. No search was made for single electrons on one or two W ions, which r²SCAN may not hold. A vacancy lies at that O site of the perfect film which is left over when all O are matched to those by the least movement, so it can move while trapped electrons stay on some of the same metals. An ionised one often settles at another site, and its main level then includes that move. Annealing, which wasn't done, would let an ionised one find lower sites and the glass close up further about it, and so raise its levels. Where no other start held two electrons, some moved metals or an O by 1 to 3 Å to make room for them, and how fast such a form arises is unknown. A formation energy has the Fermi level at the conduction edge, counts O from ½O₂ and H from ½H₂ at rest, and has Kumagai and Oba's correction for a charge's images. A level (q/q′) is the Fermi level at which those charges tie. Levels are counted from the same method's conduction edge in the perfect cell, with its atoms at rest, so a negative one is in the gap and a positive one in the band. A site that has no such form, as one that traps nothing, has no value. Two sites of a cell that give the same values, as where they lead to one form, count once. The methods share their sites, so they can agree on a difference that is only the sites' scatter, and the margin is only about one standard error of a difference. A random sample of defects was repeated, across some tens of amorphous oxides of In or Sn with various other cations. From each method's conduction edge, 136 levels lay on average 0.53 eV higher in r²SCAN than in the RPA with G₀W₀'s edge, and 0.38 higher in HSE06 (20 and 14% of G₀W₀'s gap). DD-PBE0's and HISS's differed from the RPA's by 2 and 4% of it (root mean squares), though their gaps are 19 and 23% wider. None of those was a one-electron level, or that of a hydroxyl's own search. Shallow forms may ionise in a larger cell. Nothing that this method gives for defects in this film has been checked against measurements. Against six measured amorphous oxides with Sn or Mg, HSE06's gaps were on average 31% too narrow, and HISS's and DD-PBE0's 12 and 15% off (root mean squares). What follows is of the same method in oxides of In, Ga and Zn alone. We found no measured thermodynamic level or formation energy of this defect in an amorphous film, so those and their trends with composition are unchecked. In crystalline ZnO, each method makes the vacancy deep, with no stable +1 charge, as is observed. Its filled level's depth there was 32% (1.0 eV) less than its absorption peak's energy in HSE06, which misses our bar of 0.8 eV, and 9 to 11% less in DD-PBE0 and HISS. With no bar set, 53 neutral vacancies' filled levels in amorphous InGaZnO₄ were compared with the mean optical depths of states in two sorts of transistor, which were put down to vacancies only by comparison with DFT. On average HSE06's were 17 and 31% too shallow, DD-PBE0's 36 and 13% too deep, and HISS's within 15%. HSE06's gap of amorphous InGaZnO₄ is 21% under measured ones, and DD-PBE0's and HISS's are 8 to 9% over."}], "members": [{"member": "In₂O₃, in cells of 150 atoms, cooled at 30 K/ps", "note": "Over 16 of 24 sites, with a standard error of about 0.07. At 12 of those 16 sites it rests on a form that is shallow in r²SCAN, with a filled level over the conduction edge or within 0.3 eV of it, and half or more of such forms ionised in a larger cell of an In–Ga–Zn oxide.", "r²SCAN": 3.31, "HSE06": 3.04, "DD-PBE0": 3.05, "HISS": 3.5, "HSE06, relaxed": 3.03}, {"member": "In:W = 14:1, in cells of 156 atoms, cooled at 30 K/ps", "note": "Over 18 of 24 sites, with a standard error of about 0.20. At 3 of the film's sites the form at charge 0 lies over 1 eV above another trap that its search found, and such sites raise the mean. At 7 of those 18 sites it rests on a form that is shallow in r²SCAN, with a filled level over the conduction edge or within 0.3 eV of it, and half or more of such forms ionised in a larger cell of an In–Ga–Zn oxide.", "r²SCAN": 3.63, "HSE06": 3.37, "DD-PBE0": 3.39, "HISS": 3.84}, {"member": "In:W = 5:1, in cells of 165 atoms, cooled at 30 K/ps", "note": "Over 23 of 24 sites, with a standard error of about 0.17. At 2 of the film's sites the form at charge 0 lies over 1 eV above another trap that its search found, and such sites raise the mean.", "r²SCAN": 3.75, "HSE06": 3.52, "DD-PBE0": 3.55, "HISS": 3.97, "HSE06, relaxed": 3.51}], "agreement": {"margin": 0.28, "all methods": {"on_each_member's_sign": {"agree": 3, "disagree": 0}, "on_each_pair's_order": {"agree": 2, "disagree": 0, "too_close_to_tell": 1}}, "HSE06 against r²SCAN": {"on_each_member's_sign": {"agree": 3, "disagree": 0}, "on_each_pair's_order": {"agree": 2, "disagree": 0, "too_close_to_tell": 1}, "mean_difference": -0.253, "mean_absolute_difference_as_percent_of_the_mean_size": 7.1, "mean_absolute_difference_in_changes_between_members_as_percent_of_their_mean_size": 9.1}, "DD-PBE0 against r²SCAN": {"on_each_member's_sign": {"agree": 3, "disagree": 0}, "on_each_pair's_order": {"agree": 2, "disagree": 0, "too_close_to_tell": 1}, "mean_difference": -0.233, "mean_absolute_difference_as_percent_of_the_mean_size": 6.5, "mean_absolute_difference_in_changes_between_members_as_percent_of_their_mean_size": 13.6}, "HISS against r²SCAN": {"on_each_member's_sign": {"agree": 3, "disagree": 0}, "on_each_pair's_order": {"agree": 2, "disagree": 0, "too_close_to_tell": 1}, "mean_difference": 0.207, "mean_absolute_difference_as_percent_of_the_mean_size": 5.8, "mean_absolute_difference_in_changes_between_members_as_percent_of_their_mean_size": 6.8}, "HSE06, relaxed against r²SCAN": {"on_each_member's_sign": {"agree": 2, "disagree": 0}, "on_each_pair's_order": {"agree": 1, "disagree": 0}, "mean_difference": -0.26, "mean_absolute_difference_as_percent_of_the_mean_size": 7.4, "mean_absolute_difference_in_changes_between_members_as_percent_of_their_mean_size": 9.1}}}, {"quantity": "the mean over sites of the trapped electrons' Kohn–Sham level, where it's the highest filled one, at charge 0, from the conduction edge, in eV", "methods_and_checks": [{"for": ["In₂O₃, in cells of 150 atoms, cooled at 30 K/ps"], "about": "Plane-wave PAW DFT, in periodic amorphous cells of 52 to 72 metal atoms that a learned potential quenched and r²SCAN relaxed. r²SCAN found the structures, and the hybrids are single points there. DD-PBE0 has 1/ε∞ of exact exchange, and HISS is a double range-separated hybrid. \"HSE06, relaxed\" is no single point, but has each structure converged again in HSE06. At each charge DFT relaxed starting structures about the site, and for a full shell that stayed there a learned potential proposed more. The lowest form at the site was taken, which needn't be the lowest in the cell. Where hops were searched, it then settled, step by step, into any lower minimum that it reaches with its electrons kept, either over less than 0.2 eV or, if that minimum is no hop away, by a way no higher than its lowest hop. Values are for the settled form unless they say otherwise. A vacancy lies at that O site of the perfect film which is left over when all O are matched to those by the least movement, so it can move while trapped electrons stay on some of the same metals. An ionised one often settles at another site, and its main level then includes that move. Annealing, which wasn't done, would let an ionised one find lower sites and the glass close up further about it, and so raise its levels. Where no other start held two electrons, some moved metals or an O by 1 to 3 Å to make room for them, and how fast such a form arises is unknown. A formation energy has the Fermi level at the conduction edge, counts O from ½O₂ and H from ½H₂ at rest, and has Kumagai and Oba's correction for a charge's images. A level (q/q′) is the Fermi level at which those charges tie. Levels are counted from the same method's conduction edge in the perfect cell, with its atoms at rest, so a negative one is in the gap and a positive one in the band. A site that has no such form, as one that traps nothing, has no value. Two sites of a cell that give the same values, as where they lead to one form, count once. The methods share their sites, so they can agree on a difference that is only the sites' scatter, and the margin is only about one standard error of a difference. A random sample of defects was repeated, across some tens of amorphous oxides of In or Sn with various other cations. From each method's conduction edge, 136 levels lay on average 0.53 eV higher in r²SCAN than in the RPA with G₀W₀'s edge, and 0.38 higher in HSE06 (20 and 14% of G₀W₀'s gap). DD-PBE0's and HISS's differed from the RPA's by 2 and 4% of it (root mean squares), though their gaps are 19 and 23% wider. None of those was a one-electron level, or that of a hydroxyl's own search. Shallow forms may ionise in a larger cell. Nothing that this method gives for defects in this film has been checked against measurements. Against six measured amorphous oxides with Sn or Mg, HSE06's gaps were on average 31% too narrow, and HISS's and DD-PBE0's 12 and 15% off (root mean squares). What follows is of the same method in oxides of In, Ga and Zn alone. We found no measured thermodynamic level or formation energy of this defect in an amorphous film, so those and their trends with composition are unchecked. In crystalline ZnO, each method makes the vacancy deep, with no stable +1 charge, as is observed. Its filled level's depth there was 32% (1.0 eV) less than its absorption peak's energy in HSE06, which misses our bar of 0.8 eV, and 9 to 11% less in DD-PBE0 and HISS. With no bar set, 53 neutral vacancies' filled levels in amorphous InGaZnO₄ were compared with the mean optical depths of states in two sorts of transistor, which were put down to vacancies only by comparison with DFT. On average HSE06's were 17 and 31% too shallow, DD-PBE0's 36 and 13% too deep, and HISS's within 15%. HSE06's gap of amorphous InGaZnO₄ is 21% under measured ones, and DD-PBE0's and HISS's are 8 to 9% over."}, {"for": ["In:W = 14:1, in cells of 156 atoms, cooled at 30 K/ps", "In:W = 5:1, in cells of 165 atoms, cooled at 30 K/ps"], "about": "Plane-wave PAW DFT, in periodic amorphous cells of 52 to 72 metal atoms that a learned potential quenched and r²SCAN relaxed. r²SCAN found the structures, and the hybrids are single points there. DD-PBE0 has 1/ε∞ of exact exchange, and HISS is a double range-separated hybrid. \"HSE06, relaxed\" is no single point, but has each structure converged again in HSE06. At each charge DFT relaxed starting structures about the site, and for a full shell that stayed there a learned potential proposed more. The lowest form at the site was taken, which needn't be the lowest in the cell. Where hops were searched, it then settled, step by step, into any lower minimum that it reaches with its electrons kept, either over less than 0.2 eV or, if that minimum is no hop away, by a way no higher than its lowest hop. Values are for the settled form unless they say otherwise. No search was made for single electrons on one or two W ions, which r²SCAN may not hold. A vacancy lies at that O site of the perfect film which is left over when all O are matched to those by the least movement, so it can move while trapped electrons stay on some of the same metals. An ionised one often settles at another site, and its main level then includes that move. Annealing, which wasn't done, would let an ionised one find lower sites and the glass close up further about it, and so raise its levels. Where no other start held two electrons, some moved metals or an O by 1 to 3 Å to make room for them, and how fast such a form arises is unknown. A formation energy has the Fermi level at the conduction edge, counts O from ½O₂ and H from ½H₂ at rest, and has Kumagai and Oba's correction for a charge's images. A level (q/q′) is the Fermi level at which those charges tie. Levels are counted from the same method's conduction edge in the perfect cell, with its atoms at rest, so a negative one is in the gap and a positive one in the band. A site that has no such form, as one that traps nothing, has no value. Two sites of a cell that give the same values, as where they lead to one form, count once. The methods share their sites, so they can agree on a difference that is only the sites' scatter, and the margin is only about one standard error of a difference. A random sample of defects was repeated, across some tens of amorphous oxides of In or Sn with various other cations. From each method's conduction edge, 136 levels lay on average 0.53 eV higher in r²SCAN than in the RPA with G₀W₀'s edge, and 0.38 higher in HSE06 (20 and 14% of G₀W₀'s gap). DD-PBE0's and HISS's differed from the RPA's by 2 and 4% of it (root mean squares), though their gaps are 19 and 23% wider. None of those was a one-electron level, or that of a hydroxyl's own search. Shallow forms may ionise in a larger cell. Nothing that this method gives for defects in this film has been checked against measurements. Against six measured amorphous oxides with Sn or Mg, HSE06's gaps were on average 31% too narrow, and HISS's and DD-PBE0's 12 and 15% off (root mean squares). What follows is of the same method in oxides of In, Ga and Zn alone. We found no measured thermodynamic level or formation energy of this defect in an amorphous film, so those and their trends with composition are unchecked. In crystalline ZnO, each method makes the vacancy deep, with no stable +1 charge, as is observed. Its filled level's depth there was 32% (1.0 eV) less than its absorption peak's energy in HSE06, which misses our bar of 0.8 eV, and 9 to 11% less in DD-PBE0 and HISS. With no bar set, 53 neutral vacancies' filled levels in amorphous InGaZnO₄ were compared with the mean optical depths of states in two sorts of transistor, which were put down to vacancies only by comparison with DFT. On average HSE06's were 17 and 31% too shallow, DD-PBE0's 36 and 13% too deep, and HISS's within 15%. HSE06's gap of amorphous InGaZnO₄ is 21% under measured ones, and DD-PBE0's and HISS's are 8 to 9% over."}], "members": [{"member": "In₂O₃, in cells of 150 atoms, cooled at 30 K/ps", "note": "Over 16 of 24 sites, with a standard error of about 0.07. It leaves out any site whose level is buried in the valence band in one of these methods, and so may be too shallow. At 12 of those 16 sites it rests on a form that is shallow in r²SCAN, with a filled level over the conduction edge or within 0.3 eV of it, and half or more of such forms ionised in a larger cell of an In–Ga–Zn oxide.", "r²SCAN": -0.16, "HSE06": -0.58, "DD-PBE0": -1.14, "HISS": -1.02, "HSE06, relaxed": -0.76}, {"member": "In:W = 14:1, in cells of 156 atoms, cooled at 30 K/ps", "note": "Over 18 of 24 sites, with a standard error of about 0.10. It leaves out any site whose level is buried in the valence band in one of these methods, and so may be too shallow. At 7 of those 18 sites it rests on a form that is shallow in r²SCAN, with a filled level over the conduction edge or within 0.3 eV of it, and half or more of such forms ionised in a larger cell of an In–Ga–Zn oxide.", "r²SCAN": -0.41, "HSE06": -0.86, "DD-PBE0": -1.44, "HISS": -1.31}, {"member": "In:W = 5:1, in cells of 165 atoms, cooled at 30 K/ps", "note": "Over 21 of 24 sites, with a standard error of about 0.08. It leaves out any site whose level is buried in the valence band in one of these methods, and so may be too shallow.", "r²SCAN": -1.02, "HSE06": -1.57, "DD-PBE0": -2.3, "HISS": -2.06, "HSE06, relaxed": -1.66}], "agreement": {"margin": 0.14, "all methods": {"on_each_member's_sign": {"agree": 3, "disagree": 0}, "on_each_pair's_order": {"agree": 3, "disagree": 0}}, "HSE06 against r²SCAN": {"on_each_member's_sign": {"agree": 3, "disagree": 0}, "on_each_pair's_order": {"agree": 3, "disagree": 0}, "mean_difference": -0.473, "mean_absolute_difference_as_percent_of_the_mean_size": 89.3, "mean_absolute_difference_in_changes_between_members_as_percent_of_their_mean_size": 15.1}, "DD-PBE0 against r²SCAN": {"on_each_member's_sign": {"agree": 3, "disagree": 0}, "on_each_pair's_order": {"agree": 3, "disagree": 0}, "mean_difference": -1.1, "mean_absolute_difference_as_percent_of_the_mean_size": 206.9, "mean_absolute_difference_in_changes_between_members_as_percent_of_their_mean_size": 34.9}, "HISS against r²SCAN": {"on_each_member's_sign": {"agree": 3, "disagree": 0}, "on_each_pair's_order": {"agree": 3, "disagree": 0}, "mean_difference": -0.933, "mean_absolute_difference_as_percent_of_the_mean_size": 176.1, "mean_absolute_difference_in_changes_between_members_as_percent_of_their_mean_size": 20.9}, "HSE06, relaxed against r²SCAN": {"on_each_member's_sign": {"agree": 2, "disagree": 0}, "on_each_pair's_order": {"agree": 1, "disagree": 0}, "mean_difference": -0.62, "mean_absolute_difference_as_percent_of_the_mean_size": 105.1, "mean_absolute_difference_in_changes_between_members_as_percent_of_their_mean_size": 4.7}}}, {"quantity": "the mean over sites of the barrier of the lowest hop found at charge +2 (the vacancy moves), in eV", "methods_and_checks": [{"for": ["In₂O₃, in cells of 150 atoms, cooled at 30 K/ps"], "about": "Plane-wave PAW DFT, in periodic amorphous cells of 52 to 72 metal atoms that a learned potential quenched and r²SCAN relaxed. r²SCAN found the structures, and the hybrids are single points there. DD-PBE0 has 1/ε∞ of exact exchange, and HISS is a double range-separated hybrid. \"HSE06, relaxed\" is no single point, but has each structure converged again in HSE06. At each charge DFT relaxed starting structures about the site, and for a full shell that stayed there a learned potential proposed more. The lowest form at the site was taken, which needn't be the lowest in the cell. Where hops were searched, it then settled, step by step, into any lower minimum that it reaches with its electrons kept, either over less than 0.2 eV or, if that minimum is no hop away, by a way no higher than its lowest hop. Values are for the settled form unless they say otherwise. A vacancy lies at that O site of the perfect film which is left over when all O are matched to those by the least movement, so it can move while trapped electrons stay on some of the same metals. An ionised one often settles at another site, and its main level then includes that move. Annealing, which wasn't done, would let an ionised one find lower sites and the glass close up further about it, and so raise its levels. Where no other start held two electrons, some moved metals or an O by 1 to 3 Å to make room for them, and how fast such a form arises is unknown. A hop moves an O or H by over 1.5 Å to another site, or changes what an H is bonded to. It keeps any trapped electrons at every minimum and saddle on its way, and in r²SCAN has a barrier back of at least 0.15 eV. Its barrier is r²SCAN's highest saddle over the start, with no zero-point energy or correction for images. Where it has several, those within 0.1 eV of that one were tested too, and some lower ones, as where its prefactor is large. Its rate adds the waiting time over any of them that lengthens the wait by a quarter or more in some method. An untested one may still be the slowest. A rate is along that one way, and counts no time in any minimum but the start. A hop's end may fall further. A single hop may be undone, so these aren't the activation energies of diffusion. A hop is a site's lowest of its sort in r²SCAN, even where the defect would sooner ionise. A site has no value where none of that sort was converged, and may have none where its search suggests a lower one, so those that have one needn't be typical. Nor has it one in a method in which the hop is shallow, with a filled level at its start or a counted saddle over the conduction edge or within 0.3 eV of it. Two sites of a cell that give the same values, as where they lead to one form, count once. The methods share their sites, so they can agree on a difference that is only the sites' scatter, and the margin is only about one standard error of a difference. A random sample of defects was repeated, across some tens of amorphous oxides of In or Sn with various other cations. Against the RPA at the same structures, 227 barriers differed by 14% of their mean in r²SCAN, 8% in HSE06, 7% in DD-PBE0 and 18% in HISS (root mean squares). On average r²SCAN's were 7% lower, and HISS's 7% higher. The following tests are of the same methods in amorphous In–Ga–Zn oxides, and not in this film. Converged again in cells eight times as large, in r²SCAN at the lower cutoff, 61 barriers moved by 0.10 eV (root mean square; 12% of their mean), and most where the defect rearranges the film widely. Nine more had saddles whose filled level lay over r²SCAN's conduction edge or within 0.3 eV of it, and at least four of those ionised. Even with their electrons kept at the defect, the nine fell by 25% on average (17% in HSE06 at those structures), and two by over 75%. Nothing that this method gives for defects in this film has been checked against measurements. Against six measured amorphous oxides with Sn or Mg, HSE06's gaps were on average 31% too narrow, and HISS's and DD-PBE0's 12 and 15% off (root mean squares). What follows is of the same method in oxides of In, Ga and Zn alone. We found no measured barrier or rate that is known to be this defect's, so these values are unchecked. Models of films' anneals and transistors' drift that were built on like calculations have missed their tests against measurements."}, {"for": ["In:W = 14:1, in cells of 156 atoms, cooled at 30 K/ps", "In:W = 5:1, in cells of 165 atoms, cooled at 30 K/ps"], "about": "Plane-wave PAW DFT, in periodic amorphous cells of 52 to 72 metal atoms that a learned potential quenched and r²SCAN relaxed. r²SCAN found the structures, and the hybrids are single points there. DD-PBE0 has 1/ε∞ of exact exchange, and HISS is a double range-separated hybrid. \"HSE06, relaxed\" is no single point, but has each structure converged again in HSE06. At each charge DFT relaxed starting structures about the site, and for a full shell that stayed there a learned potential proposed more. The lowest form at the site was taken, which needn't be the lowest in the cell. Where hops were searched, it then settled, step by step, into any lower minimum that it reaches with its electrons kept, either over less than 0.2 eV or, if that minimum is no hop away, by a way no higher than its lowest hop. Values are for the settled form unless they say otherwise. No search was made for single electrons on one or two W ions, which r²SCAN may not hold. A vacancy lies at that O site of the perfect film which is left over when all O are matched to those by the least movement, so it can move while trapped electrons stay on some of the same metals. An ionised one often settles at another site, and its main level then includes that move. Annealing, which wasn't done, would let an ionised one find lower sites and the glass close up further about it, and so raise its levels. Where no other start held two electrons, some moved metals or an O by 1 to 3 Å to make room for them, and how fast such a form arises is unknown. A hop moves an O or H by over 1.5 Å to another site, or changes what an H is bonded to. It keeps any trapped electrons at every minimum and saddle on its way, and in r²SCAN has a barrier back of at least 0.15 eV. Its barrier is r²SCAN's highest saddle over the start, with no zero-point energy or correction for images. Where it has several, those within 0.1 eV of that one were tested too, and some lower ones, as where its prefactor is large. Its rate adds the waiting time over any of them that lengthens the wait by a quarter or more in some method. An untested one may still be the slowest. A rate is along that one way, and counts no time in any minimum but the start. A hop's end may fall further. A single hop may be undone, so these aren't the activation energies of diffusion. A hop is a site's lowest of its sort in r²SCAN, even where the defect would sooner ionise. A site has no value where none of that sort was converged, and may have none where its search suggests a lower one, so those that have one needn't be typical. Nor has it one in a method in which the hop is shallow, with a filled level at its start or a counted saddle over the conduction edge or within 0.3 eV of it. Two sites of a cell that give the same values, as where they lead to one form, count once. The methods share their sites, so they can agree on a difference that is only the sites' scatter, and the margin is only about one standard error of a difference. A random sample of defects was repeated, across some tens of amorphous oxides of In or Sn with various other cations. Against the RPA at the same structures, 227 barriers differed by 14% of their mean in r²SCAN, 8% in HSE06, 7% in DD-PBE0 and 18% in HISS (root mean squares). On average r²SCAN's were 7% lower, and HISS's 7% higher. The following tests are of the same methods in amorphous In–Ga–Zn oxides, and not in this film. Converged again in cells eight times as large, in r²SCAN at the lower cutoff, 61 barriers moved by 0.10 eV (root mean square; 12% of their mean), and most where the defect rearranges the film widely. Nine more had saddles whose filled level lay over r²SCAN's conduction edge or within 0.3 eV of it, and at least four of those ionised. Even with their electrons kept at the defect, the nine fell by 25% on average (17% in HSE06 at those structures), and two by over 75%. Nothing that this method gives for defects in this film has been checked against measurements. Against six measured amorphous oxides with Sn or Mg, HSE06's gaps were on average 31% too narrow, and HISS's and DD-PBE0's 12 and 15% off (root mean squares). What follows is of the same method in oxides of In, Ga and Zn alone. We found no measured barrier or rate that is known to be this defect's, so these values are unchecked. Models of films' anneals and transistors' drift that were built on like calculations have missed their tests against measurements."}], "members": [{"member": "In₂O₃, in cells of 150 atoms, cooled at 30 K/ps", "note": "Over 19 of 24 sites, with a standard error of about 0.07.", "r²SCAN": 0.59, "HSE06": 0.56, "DD-PBE0": 0.56, "HISS": 0.55, "HSE06, relaxed": 0.56}, {"member": "In:W = 14:1, in cells of 156 atoms, cooled at 30 K/ps", "note": "Over 17 of 24 sites, with a standard error of about 0.07.", "r²SCAN": 0.53, "HSE06": 0.52, "DD-PBE0": 0.52, "HISS": 0.51, "HSE06, relaxed": 0.52}, {"member": "In:W = 5:1, in cells of 165 atoms, cooled at 30 K/ps", "note": "Over 19 of 24 sites, with a standard error of about 0.09.", "r²SCAN": 0.63, "HSE06": 0.64, "DD-PBE0": 0.64, "HISS": 0.67, "HSE06, relaxed": 0.63}], "agreement": {"margin": 0.13, "all methods": {"on_each_member's_sign": {"agree": 3, "disagree": 0}, "on_each_pair's_order": {"agree": 0, "disagree": 0, "too_close_to_tell": 3}}, "HSE06 against r²SCAN": {"on_each_member's_sign": {"agree": 3, "disagree": 0}, "on_each_pair's_order": {"agree": 0, "disagree": 0, "too_close_to_tell": 3}, "mean_difference": -0.01, "mean_absolute_difference_as_percent_of_the_mean_size": 2.9, "mean_absolute_difference_in_changes_between_members_as_percent_of_their_mean_size": null}, "DD-PBE0 against r²SCAN": {"on_each_member's_sign": {"agree": 3, "disagree": 0}, "on_each_pair's_order": {"agree": 0, "disagree": 0, "too_close_to_tell": 3}, "mean_difference": -0.01, "mean_absolute_difference_as_percent_of_the_mean_size": 2.9, "mean_absolute_difference_in_changes_between_members_as_percent_of_their_mean_size": null}, "HISS against r²SCAN": {"on_each_member's_sign": {"agree": 3, "disagree": 0}, "on_each_pair's_order": {"agree": 0, "disagree": 0, "too_close_to_tell": 3}, "mean_difference": -0.00667, "mean_absolute_difference_as_percent_of_the_mean_size": 5.7, "mean_absolute_difference_in_changes_between_members_as_percent_of_their_mean_size": null}, "HSE06, relaxed against r²SCAN": {"on_each_member's_sign": {"agree": 3, "disagree": 0}, "on_each_pair's_order": {"agree": 0, "disagree": 0, "too_close_to_tell": 3}, "mean_difference": -0.0133, "mean_absolute_difference_as_percent_of_the_mean_size": 2.3, "mean_absolute_difference_in_changes_between_members_as_percent_of_their_mean_size": null}}}, {"quantity": "the mean over sites of log10 of the rate per second of the lowest hop found at charge +2 (the vacancy moves), at 400 °C", "methods_and_checks": [{"for": ["In₂O₃, in cells of 150 atoms, cooled at 30 K/ps"], "about": "Plane-wave PAW DFT, in periodic amorphous cells of 52 to 72 metal atoms that a learned potential quenched and r²SCAN relaxed. r²SCAN found the structures, and the hybrids are single points there. DD-PBE0 has 1/ε∞ of exact exchange, and HISS is a double range-separated hybrid. \"HSE06, relaxed\" is no single point, but has each structure converged again in HSE06. At each charge DFT relaxed starting structures about the site, and for a full shell that stayed there a learned potential proposed more. The lowest form at the site was taken, which needn't be the lowest in the cell. Where hops were searched, it then settled, step by step, into any lower minimum that it reaches with its electrons kept, either over less than 0.2 eV or, if that minimum is no hop away, by a way no higher than its lowest hop. Values are for the settled form unless they say otherwise. A vacancy lies at that O site of the perfect film which is left over when all O are matched to those by the least movement, so it can move while trapped electrons stay on some of the same metals. An ionised one often settles at another site, and its main level then includes that move. Annealing, which wasn't done, would let an ionised one find lower sites and the glass close up further about it, and so raise its levels. Where no other start held two electrons, some moved metals or an O by 1 to 3 Å to make room for them, and how fast such a form arises is unknown. A hop moves an O or H by over 1.5 Å to another site, or changes what an H is bonded to. It keeps any trapped electrons at every minimum and saddle on its way, and in r²SCAN has a barrier back of at least 0.15 eV. Its barrier is r²SCAN's highest saddle over the start, with no zero-point energy or correction for images. Where it has several, those within 0.1 eV of that one were tested too, and some lower ones, as where its prefactor is large. Its rate adds the waiting time over any of them that lengthens the wait by a quarter or more in some method. An untested one may still be the slowest. A rate is along that one way, and counts no time in any minimum but the start. A hop's end may fall further. A single hop may be undone, so these aren't the activation energies of diffusion. A hop is a site's lowest of its sort in r²SCAN, even where the defect would sooner ionise. A site has no value where none of that sort was converged, and may have none where its search suggests a lower one, so those that have one needn't be typical. Nor has it one in a method in which the hop is shallow, with a filled level at its start or a counted saddle over the conduction edge or within 0.3 eV of it. Rates are from harmonic transition-state theory with quantum modes and no thermal expansion, times Skodje and Truhlar's tunnelling factor for a parabolic barrier. A prefactor is one saddle's rate divided by exp(−barrier/kT), so it includes the zero-point energy, which the barrier leaves out. Every method's rate has r²SCAN's prefactor, in which any other mode within 15 cm⁻¹ of zero counts as 15. Two sites of a cell that give the same values, as where they lead to one form, count once. The methods share their sites, so they can agree on a difference that is only the sites' scatter, and the margin is only about one standard error of a difference. A random sample of defects was repeated, across some tens of amorphous oxides of In or Sn with various other cations. Against the RPA at the same structures, 227 barriers differed by 14% of their mean in r²SCAN, 8% in HSE06, 7% in DD-PBE0 and 18% in HISS (root mean squares). On average r²SCAN's were 7% lower, and HISS's 7% higher. The following tests are of the same methods in amorphous In–Ga–Zn oxides, and not in this film. Converged again in cells eight times as large, in r²SCAN at the lower cutoff, 61 barriers moved by 0.10 eV (root mean square; 12% of their mean), and most where the defect rearranges the film widely. Nine more had saddles whose filled level lay over r²SCAN's conduction edge or within 0.3 eV of it, and at least four of those ionised. Even with their electrons kept at the defect, the nine fell by 25% on average (17% in HSE06 at those structures), and two by over 75%. Nothing that this method gives for defects in this film has been checked against measurements. Against six measured amorphous oxides with Sn or Mg, HSE06's gaps were on average 31% too narrow, and HISS's and DD-PBE0's 12 and 15% off (root mean squares). What follows is of the same method in oxides of In, Ga and Zn alone. We found no measured barrier or rate that is known to be this defect's, so these values are unchecked. Models of films' anneals and transistors' drift that were built on like calculations have missed their tests against measurements."}, {"for": ["In:W = 14:1, in cells of 156 atoms, cooled at 30 K/ps", "In:W = 5:1, in cells of 165 atoms, cooled at 30 K/ps"], "about": "Plane-wave PAW DFT, in periodic amorphous cells of 52 to 72 metal atoms that a learned potential quenched and r²SCAN relaxed. r²SCAN found the structures, and the hybrids are single points there. DD-PBE0 has 1/ε∞ of exact exchange, and HISS is a double range-separated hybrid. \"HSE06, relaxed\" is no single point, but has each structure converged again in HSE06. At each charge DFT relaxed starting structures about the site, and for a full shell that stayed there a learned potential proposed more. The lowest form at the site was taken, which needn't be the lowest in the cell. Where hops were searched, it then settled, step by step, into any lower minimum that it reaches with its electrons kept, either over less than 0.2 eV or, if that minimum is no hop away, by a way no higher than its lowest hop. Values are for the settled form unless they say otherwise. No search was made for single electrons on one or two W ions, which r²SCAN may not hold. A vacancy lies at that O site of the perfect film which is left over when all O are matched to those by the least movement, so it can move while trapped electrons stay on some of the same metals. An ionised one often settles at another site, and its main level then includes that move. Annealing, which wasn't done, would let an ionised one find lower sites and the glass close up further about it, and so raise its levels. Where no other start held two electrons, some moved metals or an O by 1 to 3 Å to make room for them, and how fast such a form arises is unknown. A hop moves an O or H by over 1.5 Å to another site, or changes what an H is bonded to. It keeps any trapped electrons at every minimum and saddle on its way, and in r²SCAN has a barrier back of at least 0.15 eV. Its barrier is r²SCAN's highest saddle over the start, with no zero-point energy or correction for images. Where it has several, those within 0.1 eV of that one were tested too, and some lower ones, as where its prefactor is large. Its rate adds the waiting time over any of them that lengthens the wait by a quarter or more in some method. An untested one may still be the slowest. A rate is along that one way, and counts no time in any minimum but the start. A hop's end may fall further. A single hop may be undone, so these aren't the activation energies of diffusion. A hop is a site's lowest of its sort in r²SCAN, even where the defect would sooner ionise. A site has no value where none of that sort was converged, and may have none where its search suggests a lower one, so those that have one needn't be typical. Nor has it one in a method in which the hop is shallow, with a filled level at its start or a counted saddle over the conduction edge or within 0.3 eV of it. Rates are from harmonic transition-state theory with quantum modes and no thermal expansion, times Skodje and Truhlar's tunnelling factor for a parabolic barrier. A prefactor is one saddle's rate divided by exp(−barrier/kT), so it includes the zero-point energy, which the barrier leaves out. Every method's rate has r²SCAN's prefactor, in which any other mode within 15 cm⁻¹ of zero counts as 15. Two sites of a cell that give the same values, as where they lead to one form, count once. The methods share their sites, so they can agree on a difference that is only the sites' scatter, and the margin is only about one standard error of a difference. A random sample of defects was repeated, across some tens of amorphous oxides of In or Sn with various other cations. Against the RPA at the same structures, 227 barriers differed by 14% of their mean in r²SCAN, 8% in HSE06, 7% in DD-PBE0 and 18% in HISS (root mean squares). On average r²SCAN's were 7% lower, and HISS's 7% higher. The following tests are of the same methods in amorphous In–Ga–Zn oxides, and not in this film. Converged again in cells eight times as large, in r²SCAN at the lower cutoff, 61 barriers moved by 0.10 eV (root mean square; 12% of their mean), and most where the defect rearranges the film widely. Nine more had saddles whose filled level lay over r²SCAN's conduction edge or within 0.3 eV of it, and at least four of those ionised. Even with their electrons kept at the defect, the nine fell by 25% on average (17% in HSE06 at those structures), and two by over 75%. Nothing that this method gives for defects in this film has been checked against measurements. Against six measured amorphous oxides with Sn or Mg, HSE06's gaps were on average 31% too narrow, and HISS's and DD-PBE0's 12 and 15% off (root mean squares). What follows is of the same method in oxides of In, Ga and Zn alone. We found no measured barrier or rate that is known to be this defect's, so these values are unchecked. Models of films' anneals and transistors' drift that were built on like calculations have missed their tests against measurements."}], "members": [{"member": "In₂O₃, in cells of 150 atoms, cooled at 30 K/ps", "note": "Over 20 of 24 sites, with a standard error of about 0.55.", "r²SCAN": 8.0, "HSE06": 8.2, "DD-PBE0": 8.2, "HISS": 8.1, "HSE06, relaxed": 8.2}, {"member": "In:W = 14:1, in cells of 156 atoms, cooled at 30 K/ps", "note": "Over 17 of 24 sites, with a standard error of about 0.56. At 2 of the 24 sites the hop is too fast for the theory in some method, and the mean takes its formula's rate all the same, up to kT/h.", "r²SCAN": 8.7, "HSE06": 8.9, "DD-PBE0": 8.9, "HISS": 8.8, "HSE06, relaxed": 8.8}, {"member": "In:W = 5:1, in cells of 165 atoms, cooled at 30 K/ps", "note": "Over 19 of 24 sites, with a standard error of about 0.69.", "r²SCAN": 8.0, "HSE06": 7.9, "DD-PBE0": 7.9, "HISS": 7.6, "HSE06, relaxed": 8.0}], "agreement": {"margin": 0.97, "all methods": {"on_each_member's_sign": {"agree": 3, "disagree": 0}, "on_each_pair's_order": {"agree": 0, "disagree": 0, "too_close_to_tell": 3}}, "HSE06 against r²SCAN": {"on_each_member's_sign": {"agree": 3, "disagree": 0}, "on_each_pair's_order": {"agree": 0, "disagree": 0, "too_close_to_tell": 3}, "mean_difference": 0.1, "mean_absolute_difference_as_percent_of_the_mean_size": 2.0, "mean_absolute_difference_in_changes_between_members_as_percent_of_their_mean_size": null}, "DD-PBE0 against r²SCAN": {"on_each_member's_sign": {"agree": 3, "disagree": 0}, "on_each_pair's_order": {"agree": 0, "disagree": 0, "too_close_to_tell": 3}, "mean_difference": 0.1, "mean_absolute_difference_as_percent_of_the_mean_size": 2.0, "mean_absolute_difference_in_changes_between_members_as_percent_of_their_mean_size": null}, "HISS against r²SCAN": {"on_each_member's_sign": {"agree": 3, "disagree": 0}, "on_each_pair's_order": {"agree": 0, "disagree": 0, "too_close_to_tell": 3}, "mean_difference": -0.0667, "mean_absolute_difference_as_percent_of_the_mean_size": 2.4, "mean_absolute_difference_in_changes_between_members_as_percent_of_their_mean_size": null}, "HSE06, relaxed against r²SCAN": {"on_each_member's_sign": {"agree": 3, "disagree": 0}, "on_each_pair's_order": {"agree": 0, "disagree": 0, "too_close_to_tell": 3}, "mean_difference": 0.1, "mean_absolute_difference_as_percent_of_the_mean_size": 1.2, "mean_absolute_difference_in_changes_between_members_as_percent_of_their_mean_size": null}}}, {"quantity": "the mean over sites of the barrier of the lowest hop found at charge 0 (the vacancy moves), in eV", "methods_and_checks": ["Plane-wave PAW DFT, in periodic amorphous cells of 52 to 72 metal atoms that a learned potential quenched and r²SCAN relaxed. r²SCAN found the structures, and the hybrids are single points there. DD-PBE0 has 1/ε∞ of exact exchange, and HISS is a double range-separated hybrid. \"HSE06, relaxed\" is no single point, but has each structure converged again in HSE06. At each charge DFT relaxed starting structures about the site, and for a full shell that stayed there a learned potential proposed more. The lowest form at the site was taken, which needn't be the lowest in the cell. Where hops were searched, it then settled, step by step, into any lower minimum that it reaches with its electrons kept, either over less than 0.2 eV or, if that minimum is no hop away, by a way no higher than its lowest hop. Values are for the settled form unless they say otherwise. No search was made for single electrons on one or two W ions, which r²SCAN may not hold. A vacancy lies at that O site of the perfect film which is left over when all O are matched to those by the least movement, so it can move while trapped electrons stay on some of the same metals. An ionised one often settles at another site, and its main level then includes that move. Annealing, which wasn't done, would let an ionised one find lower sites and the glass close up further about it, and so raise its levels. Where no other start held two electrons, some moved metals or an O by 1 to 3 Å to make room for them, and how fast such a form arises is unknown. A hop moves an O or H by over 1.5 Å to another site, or changes what an H is bonded to. It keeps any trapped electrons at every minimum and saddle on its way, and in r²SCAN has a barrier back of at least 0.15 eV. Its barrier is r²SCAN's highest saddle over the start, with no zero-point energy or correction for images. Where it has several, those within 0.1 eV of that one were tested too, and some lower ones, as where its prefactor is large. Its rate adds the waiting time over any of them that lengthens the wait by a quarter or more in some method. An untested one may still be the slowest. A rate is along that one way, and counts no time in any minimum but the start. A hop's end may fall further. A single hop may be undone, so these aren't the activation energies of diffusion. A hop is a site's lowest of its sort in r²SCAN, even where the defect would sooner ionise. A site has no value where none of that sort was converged, and may have none where its search suggests a lower one, so those that have one needn't be typical. Nor has it one in a method in which the hop is shallow, with a filled level at its start or a counted saddle over the conduction edge or within 0.3 eV of it. Two sites of a cell that give the same values, as where they lead to one form, count once. The methods share their sites, so they can agree on a difference that is only the sites' scatter, and the margin is only about one standard error of a difference. A random sample of defects was repeated, across some tens of amorphous oxides of In or Sn with various other cations. Against the RPA at the same structures, 227 barriers differed by 14% of their mean in r²SCAN, 8% in HSE06, 7% in DD-PBE0 and 18% in HISS (root mean squares). On average r²SCAN's were 7% lower, and HISS's 7% higher. The following tests are of the same methods in amorphous In–Ga–Zn oxides, and not in this film. Converged again in cells eight times as large, in r²SCAN at the lower cutoff, 61 barriers moved by 0.10 eV (root mean square; 12% of their mean), and most where the defect rearranges the film widely. Nine more had saddles whose filled level lay over r²SCAN's conduction edge or within 0.3 eV of it, and at least four of those ionised. Even with their electrons kept at the defect, the nine fell by 25% on average (17% in HSE06 at those structures), and two by over 75%. Nothing that this method gives for defects in this film has been checked against measurements. Against six measured amorphous oxides with Sn or Mg, HSE06's gaps were on average 31% too narrow, and HISS's and DD-PBE0's 12 and 15% off (root mean squares). What follows is of the same method in oxides of In, Ga and Zn alone. We found no measured barrier or rate that is known to be this defect's, so these values are unchecked. Models of films' anneals and transistors' drift that were built on like calculations have missed their tests against measurements."], "members": [{"member": "In:W = 14:1, in cells of 156 atoms, cooled at 30 K/ps", "note": "Over 9 of 24 sites, with a standard error of about 0.19. In r²SCAN the defect would probably ionise first at 9 of them, and the hop is shallow at 7 of them, where a larger cell would probably lower its barrier.", "DD-PBE0": 1.74}, {"member": "In:W = 5:1, in cells of 165 atoms, cooled at 30 K/ps", "note": "Over 13 of 24 sites, with a standard error of about 0.22. In r²SCAN the defect would probably ionise first at 9 of them, and the hop is shallow at 7 of them, where a larger cell would probably lower its barrier.", "DD-PBE0": 1.37, "HISS": 1.62}]}, {"quantity": "the mean over sites of log10 of the rate per second of the lowest hop found at charge 0 (the vacancy moves), at 400 °C", "methods_and_checks": ["Plane-wave PAW DFT, in periodic amorphous cells of 52 to 72 metal atoms that a learned potential quenched and r²SCAN relaxed. r²SCAN found the structures, and the hybrids are single points there. DD-PBE0 has 1/ε∞ of exact exchange, and HISS is a double range-separated hybrid. \"HSE06, relaxed\" is no single point, but has each structure converged again in HSE06. At each charge DFT relaxed starting structures about the site, and for a full shell that stayed there a learned potential proposed more. The lowest form at the site was taken, which needn't be the lowest in the cell. Where hops were searched, it then settled, step by step, into any lower minimum that it reaches with its electrons kept, either over less than 0.2 eV or, if that minimum is no hop away, by a way no higher than its lowest hop. Values are for the settled form unless they say otherwise. No search was made for single electrons on one or two W ions, which r²SCAN may not hold. A vacancy lies at that O site of the perfect film which is left over when all O are matched to those by the least movement, so it can move while trapped electrons stay on some of the same metals. An ionised one often settles at another site, and its main level then includes that move. Annealing, which wasn't done, would let an ionised one find lower sites and the glass close up further about it, and so raise its levels. Where no other start held two electrons, some moved metals or an O by 1 to 3 Å to make room for them, and how fast such a form arises is unknown. A hop moves an O or H by over 1.5 Å to another site, or changes what an H is bonded to. It keeps any trapped electrons at every minimum and saddle on its way, and in r²SCAN has a barrier back of at least 0.15 eV. Its barrier is r²SCAN's highest saddle over the start, with no zero-point energy or correction for images. Where it has several, those within 0.1 eV of that one were tested too, and some lower ones, as where its prefactor is large. Its rate adds the waiting time over any of them that lengthens the wait by a quarter or more in some method. An untested one may still be the slowest. A rate is along that one way, and counts no time in any minimum but the start. A hop's end may fall further. A single hop may be undone, so these aren't the activation energies of diffusion. A hop is a site's lowest of its sort in r²SCAN, even where the defect would sooner ionise. A site has no value where none of that sort was converged, and may have none where its search suggests a lower one, so those that have one needn't be typical. Nor has it one in a method in which the hop is shallow, with a filled level at its start or a counted saddle over the conduction edge or within 0.3 eV of it. Rates are from harmonic transition-state theory with quantum modes and no thermal expansion, times Skodje and Truhlar's tunnelling factor for a parabolic barrier. A prefactor is one saddle's rate divided by exp(−barrier/kT), so it includes the zero-point energy, which the barrier leaves out. Every method's rate has r²SCAN's prefactor, in which any other mode within 15 cm⁻¹ of zero counts as 15. Two sites of a cell that give the same values, as where they lead to one form, count once. The methods share their sites, so they can agree on a difference that is only the sites' scatter, and the margin is only about one standard error of a difference. A random sample of defects was repeated, across some tens of amorphous oxides of In or Sn with various other cations. Against the RPA at the same structures, 227 barriers differed by 14% of their mean in r²SCAN, 8% in HSE06, 7% in DD-PBE0 and 18% in HISS (root mean squares). On average r²SCAN's were 7% lower, and HISS's 7% higher. The following tests are of the same methods in amorphous In–Ga–Zn oxides, and not in this film. Converged again in cells eight times as large, in r²SCAN at the lower cutoff, 61 barriers moved by 0.10 eV (root mean square; 12% of their mean), and most where the defect rearranges the film widely. Nine more had saddles whose filled level lay over r²SCAN's conduction edge or within 0.3 eV of it, and at least four of those ionised. Even with their electrons kept at the defect, the nine fell by 25% on average (17% in HSE06 at those structures), and two by over 75%. Nothing that this method gives for defects in this film has been checked against measurements. Against six measured amorphous oxides with Sn or Mg, HSE06's gaps were on average 31% too narrow, and HISS's and DD-PBE0's 12 and 15% off (root mean squares). What follows is of the same method in oxides of In, Ga and Zn alone. We found no measured barrier or rate that is known to be this defect's, so these values are unchecked. Models of films' anneals and transistors' drift that were built on like calculations have missed their tests against measurements."], "members": [{"member": "In:W = 14:1, in cells of 156 atoms, cooled at 30 K/ps", "note": "Over 8 of 24 sites, with a standard error of about 1.34. In r²SCAN the defect would probably ionise first at 8 of them, and the hop is shallow at 6 of them, where a larger cell would probably lower its barrier.", "DD-PBE0": -0.1}, {"member": "In:W = 5:1, in cells of 165 atoms, cooled at 30 K/ps", "note": "Over 13 of 24 sites, with a standard error of about 1.47. In r²SCAN the defect would probably ionise first at 9 of them, and the hop is shallow at 7 of them, where a larger cell would probably lower its barrier.", "DD-PBE0": 3.5, "HISS": 1.7}]}]}